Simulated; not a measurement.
{"material": "Sb in Ni at 600 K", "family": "solutes at the grain boundaries of a chip's metals", "design": {"metal": "Ni", "solute": "Sb", "kelvin": 600}, "subject": "A solute's segregation to high-angle grain boundaries of a metal", "method": "The DFT code: r²SCAN with PAW at 420 eV and Gaussian smearing of 0.2 eV, extrapolated to none, with spin where the host is Ni, and a starting spin on solutes that may keep one. One solute lies in a cube of 108 atoms, or at one of three high-angle boundaries in a periodic bicrystal of 88 to 100. The learned potential PET-OMat (or PET-MAD, for O and F in Ni) picks up to four sites at each, and DFT relaxes them. The boundaries' widths, the harmonic vibrations and the thermal expansion come from such a potential. White and Coghlan's isotherm combines the sites. Each energy is corrected, from DFT's stress, for the strain that the cell would release if the grain could swell or the boundary widen. The boundary's stiffness is the potential's.", "check_against_measurements": {"summary": "Fourteen pairs, eleven in Cu or Ni and one each in Al, Pt and Nb, were compared with tracer diffusion, Auger spectra, microanalysis and boundary energies (among them Divinski and co-workers' on Ag, Bi, Ge and Ni in Cu), whose methods can differ by 0.3 eV, and by 0.9 for Fe in Cu. The change between two solutes, which was tested only in Cu and Ni, was 0.28 eV off, against 0.46 for predicting no change (in Cu alone, 0.27 against 0.34), with 17 of 18 large changes in the right direction, and our values were on average 0.2 eV too strong, and up to 0.5, or 0.7 for Co in Nb, a metal that isn't offered because one of our boundaries in it is unsound. The measured values were about 0.6 of ours, so the error grows with the strength, and none stronger than −1.1 eV was checked outside Fe. In Fe, which isn't offered, ten pairs did worse than predicting no change (0.55 against 0.35). Six more pairs, whose measurements are probably only bounds, came out 0.2 to 0.7 eV stronger than those, and nothing checks a solute in Ag, the deepest site or the added volume. The clean boundaries' energies, which the reports print, failed a check against hot metals (0.92 J/m² in Cu, against 0.63).", "properties": {"free energy of segregation to the boundaries": {"bar": "missed, with an error in a change of 0.28 eV on the fourteen pairs that we picked after seeing the measurements and before calculating, which is just at the bar and beats the 0.46 of predicting no change, and of 0.47 eV, with 12 of 18 large changes in the right direction, under the rules as first written, where predicting no change gives 0.39", "least_change_taken_as_resolved": "0.55 eV"}}, "failed": {"a clean boundary's energy": "an error in a change of 0.60 in the logarithm, against a bar of 0.30 and 0.50 for predicting no change"}}, "limits": "Three ordered boundaries stand for a polycrystal's. The sites fill independently, so solutes neither attract nor repel one another, beyond their own images 7 to 10 Å away. Whether the solute would dissolve or precipitate isn't tested. A site is set aside if the boundary rebuilds around it and stays so without the solute. In the small cell one grain can slide about 1 Å towards a solute. Such sites are kept, and their number is rough. A solute with no preference comes out near −0.05 eV, since the sites that are counted can make several monolayers. A solute with spin starts from one state in each cell, and no lower one is sought. In test cells of non-magnetic metals, of which only Cu's had a grain boundary, other starts lowered none by more than 0.13 eV, except Co in Au (0.7 eV).", "values": [{"property": "volume that one dissolved atom adds", "value": 8.537, "unit": "Å³"}, {"property": "free energy of segregation to the boundaries", "value": -0.712, "unit": "eV"}, {"property": "segregation energy at the deepest site that was calculated", "value": -0.977, "unit": "eV"}], "free_energy_of_segregation_eV_by_kelvin": {"400": -0.726, "500": -0.719, "600": -0.712, "700": -0.706, "800": -0.699, "900": -0.693}, "report": "Ni is fcc here, with a = 3.478 Å and a bulk modulus of 220 GPa, and is ferromagnetic, with 0.80 µB an atom.\nIn the grain, Sb (in place of one Ni, 12 neighbours at 2.53 Å and the next at 3.49) changes the volume by +8.54 Å³, or +81% of one Ni atom's. The learned potential PET-OMat relaxed that cell, and r²SCAN's forces on it were too small to ask for a further step.\nThe energy to move one Sb from the grain to each site, without vibrations, so that a negative one attracts it. The learned potential PET-OMat picked and first relaxed these sites, and r²SCAN in the DFT code relaxed them further wherever its forces asked for that. A site's number names a place in that clean boundary, and is the same for every solute in this metal. Its count can take in other sites that are nearly alike.\n  Σ5(210) tilt, clean 1.42 J/m² at 0 K:\n    -0.98 eV, counted as 7.4 sites/nm² (in place of one Ni, 0.0 Å from site 3, 12 neighbours at 2.62–2.68 Å and the next at 3.48)\n    -0.59 eV, counted as 14.8 sites/nm² (in place of one Ni, 0.2 Å from site 2, 11 neighbours at 2.47–2.74 Å and the next at 3.10)\n    -0.59 eV, counted as 14.8 sites/nm² (in place of one Ni, 0.1 Å from site 1, with like sites only 2.18 Å apart, 10 neighbours at 2.30–2.69 Å and the next at 3.39)\n  Σ9(221) tilt, clean 1.30 J/m² at 0 K:\n    -0.54 eV, counted as 11.0 sites/nm² (in place of one Ni, 0.2 Å from site 2, with like sites only 2.46 Å apart, 11 neighbours at 2.37–2.80 Å and the next at 3.29)\n    -0.50 eV, counted as 11.0 sites/nm² (in place of one Ni, 0.0 Å from site 1, with like sites only 2.46 Å apart, 10 neighbours at 2.42–2.54 Å and the next at 3.37)\n    -0.49 eV, counted as 11.0 sites/nm² (in place of one Ni, 0.1 Å from site 3, with like sites only 2.46 Å apart, 12 neighbours at 2.49–2.92 Å and the next at 3.24)\n  Σ5(100) twist, clean 1.24 J/m² at 0 K:\n    -0.82 eV, counted as 6.6 sites/nm² (in place of one Ni, 0.0 Å from site 2, 12 neighbours at 2.59–2.63 Å and the next at 3.44)\n    -0.71 eV, counted as 26.4 sites/nm² (in place of one Ni, 0.1 Å from site 1, with like sites only 2.27 Å apart, 10 neighbours at 2.37–2.65 Å and the next at 3.01)\n    -0.17 eV, counted as 26.4 sites/nm² (in place of one Ni, 0.1 Å from site 3, with like sites only 2.43 Å apart, 12 neighbours at 2.49–2.60 Å and the next at 3.41)\nTo the three boundaries together, at 600 K and a quarter of a monolayer, the free energy of segregation is -0.71 eV. It would be -0.76 without the vibrations and thermal expansion, which are the learned potential's, on the structures that it relaxed.", "cells": [{"cell": "clean grain", "dft_version": "0.2.0", "k_mesh": [6, 6, 6], "energy_eV": -631290.782181443, "stress_GPa": [[-0.0694, 0.0, 0.0], [0.0, -0.0694, -0.0], [0.0, -0.0, -0.0694]], "total_site_moment_bohr_magnetons": 86.29, "start_made_by": "the ideal lattice", "start_angstrom": {"symbols": ["Ni", "Ni", "Ni", "Ni", "Ni", "Ni", "Ni", "Ni", "Ni", "Ni", "Ni", "Ni", "Ni", "Ni", "Ni", "Ni", "Ni", "Ni", "Ni", "Ni", "Ni", "Ni", "Ni", "Ni", "Ni", "Ni", "Ni", "Ni", "Ni", "Ni", "Ni", "Ni", "Ni", "Ni", "Ni", "Ni", "Ni", "Ni", "Ni", "Ni", "Ni", "Ni", "Ni", "Ni", "Ni", "Ni", "Ni", "Ni", "Ni", "Ni", "Ni", "Ni", "Ni", "Ni", "Ni", "Ni", "Ni", "Ni", "Ni", "Ni", "Ni", "Ni", "Ni", "Ni", "Ni", "Ni", "Ni", "Ni", "Ni", "Ni", "Ni", "Ni", "Ni", "Ni", "Ni", "Ni", "Ni", "Ni", "Ni", "Ni", "Ni", "Ni", "Ni", "Ni", "Ni", "Ni", "Ni", "Ni", "Ni", "Ni", "Ni", "Ni", "Ni", "Ni", "Ni", "Ni", "Ni", "Ni", "Ni", "Ni", "Ni", "Ni", "Ni", "Ni", "Ni", "Ni", "Ni", "Ni"], "cell": [[10.4352, 0.0, 0.0], [0.0, 10.4352, 0.0], [0.0, 0.0, 10.4352]], "positions": [[0.0, 0.0, 0.0], [0.0, 1.7392, 1.7392], [1.7392, 0.0, 1.7392], [1.7392, 1.7392, 0.0], [0.0, 0.0, 3.4784], [0.0, 1.7392, 5.2176], [1.7392, 0.0, 5.2176], [1.7392, 1.7392, 3.4784], [0.0, 0.0, 6.9568], [0.0, 1.7392, 8.696], [1.7392, 0.0, 8.696], [1.7392, 1.7392, 6.9568], [0.0, 3.4784, 0.0], [0.0, 5.2176, 1.7392], [1.7392, 3.4784, 1.7392], [1.7392, 5.2176, 0.0], [0.0, 3.4784, 3.4784], [0.0, 5.2176, 5.2176], [1.7392, 3.4784, 5.2176], [1.7392, 5.2176, 3.4784], [0.0, 3.4784, 6.9568], [0.0, 5.2176, 8.696], [1.7392, 3.4784, 8.696], [1.7392, 5.2176, 6.9568], [0.0, 6.9568, 0.0], [0.0, 8.696, 1.7392], [1.7392, 6.9568, 1.7392], [1.7392, 8.696, 0.0], [0.0, 6.9568, 3.4784], [0.0, 8.696, 5.2176], [1.7392, 6.9568, 5.2176], [1.7392, 8.696, 3.4784], [0.0, 6.9568, 6.9568], [0.0, 8.696, 8.696], [1.7392, 6.9568, 8.696], [1.7392, 8.696, 6.9568], [3.4784, 0.0, 0.0], [3.4784, 1.7392, 1.7392], [5.2176, 0.0, 1.7392], [5.2176, 1.7392, 0.0], [3.4784, 0.0, 3.4784], [3.4784, 1.7392, 5.2176], [5.2176, 0.0, 5.2176], [5.2176, 1.7392, 3.4784], [3.4784, 0.0, 6.9568], [3.4784, 1.7392, 8.696], [5.2176, 0.0, 8.696], [5.2176, 1.7392, 6.9568], [3.4784, 3.4784, 0.0], [3.4784, 5.2176, 1.7392], [5.2176, 3.4784, 1.7392], [5.2176, 5.2176, 0.0], [3.4784, 3.4784, 3.4784], [3.4784, 5.2176, 5.2176], [5.2176, 3.4784, 5.2176], [5.2176, 5.2176, 3.4784], [3.4784, 3.4784, 6.9568], [3.4784, 5.2176, 8.696], [5.2176, 3.4784, 8.696], [5.2176, 5.2176, 6.9568], [3.4784, 6.9568, 0.0], [3.4784, 8.696, 1.7392], [5.2176, 6.9568, 1.7392], [5.2176, 8.696, 0.0], [3.4784, 6.9568, 3.4784], [3.4784, 8.696, 5.2176], [5.2176, 6.9568, 5.2176], [5.2176, 8.696, 3.4784], [3.4784, 6.9568, 6.9568], [3.4784, 8.696, 8.696], [5.2176, 6.9568, 8.696], [5.2176, 8.696, 6.9568], [6.9568, 0.0, 0.0], [6.9568, 1.7392, 1.7392], [8.696, 0.0, 1.7392], [8.696, 1.7392, 0.0], [6.9568, 0.0, 3.4784], [6.9568, 1.7392, 5.2176], [8.696, 0.0, 5.2176], [8.696, 1.7392, 3.4784], [6.9568, 0.0, 6.9568], [6.9568, 1.7392, 8.696], [8.696, 0.0, 8.696], [8.696, 1.7392, 6.9568], [6.9568, 3.4784, 0.0], [6.9568, 5.2176, 1.7392], [8.696, 3.4784, 1.7392], [8.696, 5.2176, 0.0], [6.9568, 3.4784, 3.4784], [6.9568, 5.2176, 5.2176], [8.696, 3.4784, 5.2176], [8.696, 5.2176, 3.4784], [6.9568, 3.4784, 6.9568], [6.9568, 5.2176, 8.696], [8.696, 3.4784, 8.696], [8.696, 5.2176, 6.9568], [6.9568, 6.9568, 0.0], [6.9568, 8.696, 1.7392], [8.696, 6.9568, 1.7392], [8.696, 8.696, 0.0], [6.9568, 6.9568, 3.4784], [6.9568, 8.696, 5.2176], [8.696, 6.9568, 5.2176], [8.696, 8.696, 3.4784], [6.9568, 6.9568, 6.9568], [6.9568, 8.696, 8.696], [8.696, 6.9568, 8.696], [8.696, 8.696, 6.9568]]}, "relaxed_by_dft_angstrom": {"symbols": ["Ni", "Ni", "Ni", "Ni", "Ni", "Ni", "Ni", "Ni", "Ni", "Ni", "Ni", "Ni", "Ni", "Ni", "Ni", "Ni", "Ni", "Ni", "Ni", "Ni", "Ni", "Ni", "Ni", "Ni", "Ni", "Ni", "Ni", "Ni", "Ni", "Ni", "Ni", "Ni", "Ni", "Ni", "Ni", "Ni", "Ni", "Ni", "Ni", "Ni", "Ni", "Ni", "Ni", "Ni", "Ni", "Ni", "Ni", "Ni", "Ni", "Ni", "Ni", "Ni", "Ni", "Ni", "Ni", "Ni", "Ni", "Ni", "Ni", "Ni", "Ni", "Ni", "Ni", "Ni", "Ni", "Ni", "Ni", "Ni", "Ni", "Ni", "Ni", "Ni", "Ni", "Ni", "Ni", "Ni", "Ni", "Ni", "Ni", "Ni", "Ni", "Ni", "Ni", "Ni", "Ni", "Ni", "Ni", "Ni", "Ni", "Ni", "Ni", "Ni", "Ni", "Ni", "Ni", "Ni", "Ni", "Ni", "Ni", "Ni", "Ni", "Ni", "Ni", "Ni", "Ni", "Ni", "Ni", "Ni"], "cell": [[10.4352, 0.0, 0.0], [0.0, 10.4352, 0.0], [0.0, 0.0, 10.4352]], "positions": [[-0.0, -0.0, -0.0], [-0.0, 1.7392, 1.7392], [1.7392, -0.0, 1.7392], [1.7392, 1.7392, -0.0], [-0.0, -0.0, 3.4784], [-0.0, 1.7392, 5.2176], [1.7392, -0.0, 5.2176], [1.7392, 1.7392, 3.4784], [-0.0, -0.0, 6.9568], [-0.0, 1.7392, 8.696], [1.7392, -0.0, 8.696], [1.7392, 1.7392, 6.9568], [-0.0, 3.4784, -0.0], [-0.0, 5.2176, 1.7392], [1.7392, 3.4784, 1.7392], [1.7392, 5.2176, -0.0], [-0.0, 3.4784, 3.4784], [-0.0, 5.2176, 5.2176], [1.7392, 3.4784, 5.2176], [1.7392, 5.2176, 3.4784], [-0.0, 3.4784, 6.9568], [-0.0, 5.2176, 8.696], [1.7392, 3.4784, 8.696], [1.7392, 5.2176, 6.9568], [-0.0, 6.9568, -0.0], [-0.0, 8.696, 1.7392], [1.7392, 6.9568, 1.7392], [1.7392, 8.696, -0.0], [-0.0, 6.9568, 3.4784], [-0.0, 8.696, 5.2176], [1.7392, 6.9568, 5.2176], [1.7392, 8.696, 3.4784], [-0.0, 6.9568, 6.9568], [-0.0, 8.696, 8.696], [1.7392, 6.9568, 8.696], [1.7392, 8.696, 6.9568], [3.4784, -0.0, -0.0], [3.4784, 1.7392, 1.7392], [5.2176, -0.0, 1.7392], [5.2176, 1.7392, -0.0], [3.4784, -0.0, 3.4784], [3.4784, 1.7392, 5.2176], [5.2176, -0.0, 5.2176], [5.2176, 1.7392, 3.4784], [3.4784, -0.0, 6.9568], [3.4784, 1.7392, 8.696], [5.2176, -0.0, 8.696], [5.2176, 1.7392, 6.9568], [3.4784, 3.4784, -0.0], [3.4784, 5.2176, 1.7392], [5.2176, 3.4784, 1.7392], [5.2176, 5.2176, -0.0], [3.4784, 3.4784, 3.4784], [3.4784, 5.2176, 5.2176], [5.2176, 3.4784, 5.2176], [5.2176, 5.2176, 3.4784], [3.4784, 3.4784, 6.9568], [3.4784, 5.2176, 8.696], [5.2176, 3.4784, 8.696], [5.2176, 5.2176, 6.9568], [3.4784, 6.9568, -0.0], [3.4784, 8.696, 1.7392], [5.2176, 6.9568, 1.7392], [5.2176, 8.696, -0.0], [3.4784, 6.9568, 3.4784], [3.4784, 8.696, 5.2176], [5.2176, 6.9568, 5.2176], [5.2176, 8.696, 3.4784], [3.4784, 6.9568, 6.9568], [3.4784, 8.696, 8.696], [5.2176, 6.9568, 8.696], [5.2176, 8.696, 6.9568], [6.9568, -0.0, -0.0], [6.9568, 1.7392, 1.7392], [8.696, -0.0, 1.7392], [8.696, 1.7392, -0.0], [6.9568, -0.0, 3.4784], [6.9568, 1.7392, 5.2176], [8.696, -0.0, 5.2176], [8.696, 1.7392, 3.4784], [6.9568, -0.0, 6.9568], [6.9568, 1.7392, 8.696], [8.696, -0.0, 8.696], [8.696, 1.7392, 6.9568], [6.9568, 3.4784, -0.0], [6.9568, 5.2176, 1.7392], [8.696, 3.4784, 1.7392], [8.696, 5.2176, -0.0], [6.9568, 3.4784, 3.4784], [6.9568, 5.2176, 5.2176], [8.696, 3.4784, 5.2176], [8.696, 5.2176, 3.4784], [6.9568, 3.4784, 6.9568], [6.9568, 5.2176, 8.696], [8.696, 3.4784, 8.696], [8.696, 5.2176, 6.9568], [6.9568, 6.9568, -0.0], [6.9568, 8.696, 1.7392], [8.696, 6.9568, 1.7392], [8.696, 8.696, -0.0], [6.9568, 6.9568, 3.4784], [6.9568, 8.696, 5.2176], [8.696, 6.9568, 5.2176], [8.696, 8.696, 3.4784], [6.9568, 6.9568, 6.9568], [6.9568, 8.696, 8.696], [8.696, 6.9568, 8.696], [8.696, 8.696, 6.9568]]}}, {"cell": "grain with one Sb", "site": "in place of one Ni, 12 neighbours at 2.53 Å and the next at 3.49", "energy_from_the_grain_eV": 0.0, "dft_version": "0.2.0", "k_mesh": [6, 6, 6], "energy_eV": -631944.3092764806, "stress_GPa": [[-1.7237, -0.0, -0.0], [-0.0, -1.7237, -0.0], [-0.0, -0.0, -1.7237]], "total_site_moment_bohr_magnetons": 83.06, "start_made_by": "relaxation in the learned potential PET-OMat", "start_angstrom": {"symbols": ["Sb", "Ni", "Ni", "Ni", "Ni", "Ni", "Ni", "Ni", "Ni", "Ni", "Ni", "Ni", "Ni", "Ni", "Ni", "Ni", "Ni", "Ni", "Ni", "Ni", "Ni", "Ni", "Ni", "Ni", "Ni", "Ni", "Ni", "Ni", "Ni", "Ni", "Ni", "Ni", "Ni", "Ni", "Ni", "Ni", "Ni", "Ni", "Ni", "Ni", "Ni", "Ni", "Ni", "Ni", "Ni", "Ni", "Ni", "Ni", "Ni", "Ni", "Ni", "Ni", "Ni", "Ni", "Ni", "Ni", "Ni", "Ni", "Ni", "Ni", "Ni", "Ni", "Ni", "Ni", "Ni", "Ni", "Ni", "Ni", "Ni", "Ni", "Ni", "Ni", "Ni", "Ni", "Ni", "Ni", "Ni", "Ni", "Ni", "Ni", "Ni", "Ni", "Ni", "Ni", "Ni", "Ni", "Ni", "Ni", "Ni", "Ni", "Ni", "Ni", "Ni", "Ni", "Ni", "Ni", "Ni", "Ni", "Ni", "Ni", "Ni", "Ni", "Ni", "Ni", "Ni", "Ni", "Ni", "Ni"], "cell": [[10.4352, 0.0, 0.0], [0.0, 10.4352, 0.0], [0.0, 0.0, 10.4352]], "positions": [[0.001142, 0.002503, 0.005775], [0.001142, 1.79347, 1.796742], [1.792109, 0.002503, 1.796742], [1.792109, 1.79347, 0.005775], [0.001142, 0.002503, 3.499255], [0.001142, 1.746867, 5.223375], [1.745505, 0.002503, 5.223375], [1.749007, 1.750369, 3.496778], [0.001142, 0.002503, 6.947496], [0.001142, 1.79347, 8.650008], [1.792109, 0.002503, 8.650008], [1.749007, 1.750369, 6.949972], [0.001142, 3.495983, 0.005775], [0.001142, 5.220103, 1.750139], [1.749007, 3.493507, 1.753641], [1.745505, 5.220103, 0.005775], [0.001142, 3.50045, 3.503722], [0.001142, 5.220103, 5.223375], [1.746475, 3.485497, 5.223375], [1.746475, 5.220103, 3.488769], [0.001142, 3.50045, 6.943028], [0.001142, 5.220103, 8.696612], [1.749007, 3.493507, 8.69311], [1.746475, 5.220103, 6.957981], [0.001142, 6.944224, 0.005775], [0.001142, 8.646736, 1.796742], [1.749007, 6.9467, 1.753641], [1.792109, 8.646736, 0.005775], [0.001142, 6.939756, 3.503722], [0.001142, 8.69334, 5.223375], [1.746475, 6.954709, 5.223375], [1.749007, 8.689838, 3.496778], [0.001142, 6.939756, 6.943028], [0.001142, 8.646736, 8.650008], [1.749007, 6.9467, 8.69311], [1.749007, 8.689838, 6.949972], [3.494621, 0.002503, 0.005775], [3.492145, 1.750369, 1.753641], [5.218742, 0.002503, 1.750139], [5.218742, 1.746867, 0.005775], [3.499089, 0.002503, 3.503722], [3.484136, 1.747836, 5.223375], [5.218742, 0.002503, 5.223375], [5.218742, 1.747836, 3.488769], [3.499089, 0.002503, 6.943028], [3.492145, 1.750369, 8.69311], [5.218742, 0.002503, 8.696612], [5.218742, 1.747836, 6.957981], [3.499089, 3.50045, 0.005775], [3.484136, 5.220103, 1.751108], [5.218742, 3.485497, 1.751108], [5.218742, 5.220103, 0.005775], [3.483146, 3.484507, 3.487779], [3.483124, 5.220103, 5.223375], [5.218742, 3.484486, 5.223375], [5.218742, 5.220103, 3.487758], [3.483146, 3.484507, 6.958971], [3.484136, 5.220103, 8.695642], [5.218742, 3.485497, 8.695642], [5.218742, 5.220103, 6.958992], [3.499089, 6.939756, 0.005775], [3.492145, 8.689838, 1.753641], [5.218742, 6.954709, 1.751108], [5.218742, 8.69334, 0.005775], [3.483146, 6.955699, 3.487779], [3.484136, 8.69237, 5.223375], [5.218742, 6.95572, 5.223375], [5.218742, 8.69237, 3.488769], [3.483146, 6.955699, 6.958971], [3.492145, 8.689838, 8.69311], [5.218742, 6.954709, 8.695642], [5.218742, 8.69237, 6.957981], [6.942862, 0.002503, 0.005775], [6.945338, 1.750369, 1.753641], [8.645375, 0.002503, 1.796742], [8.645375, 1.79347, 0.005775], [6.938394, 0.002503, 3.503722], [6.953347, 1.747836, 5.223375], [8.691978, 0.002503, 5.223375], [8.688476, 1.750369, 3.496778], [6.938394, 0.002503, 6.943028], [6.945338, 1.750369, 8.69311], [8.645375, 0.002503, 8.650008], [8.688476, 1.750369, 6.949972], [6.938394, 3.50045, 0.005775], [6.953347, 5.220103, 1.751108], [8.688476, 3.493507, 1.753641], [8.691978, 5.220103, 0.005775], [6.954337, 3.484507, 3.487779], [6.954359, 5.220103, 5.223375], [8.691008, 3.485497, 5.223375], [8.691008, 5.220103, 3.488769], [6.954337, 3.484507, 6.958971], [6.953347, 5.220103, 8.695642], [8.688476, 3.493507, 8.69311], [8.691008, 5.220103, 6.957981], [6.938394, 6.939756, 0.005775], [6.945338, 8.689838, 1.753641], [8.688476, 6.9467, 1.753641], [8.645375, 8.646736, 0.005775], [6.954337, 6.955699, 3.487779], [6.953347, 8.69237, 5.223375], [8.691008, 6.954709, 5.223375], [8.688476, 8.689838, 3.496778], [6.954337, 6.955699, 6.958971], [6.945338, 8.689838, 8.69311], [8.688476, 6.9467, 8.69311], [8.688476, 8.689838, 6.949972]]}, "relaxed_by_dft_angstrom": {"symbols": ["Sb", "Ni", "Ni", "Ni", "Ni", "Ni", "Ni", "Ni", "Ni", "Ni", "Ni", "Ni", "Ni", "Ni", "Ni", "Ni", "Ni", "Ni", "Ni", "Ni", "Ni", "Ni", "Ni", "Ni", "Ni", "Ni", "Ni", "Ni", "Ni", "Ni", "Ni", "Ni", "Ni", "Ni", "Ni", "Ni", "Ni", "Ni", "Ni", "Ni", "Ni", "Ni", "Ni", "Ni", "Ni", "Ni", "Ni", "Ni", "Ni", "Ni", "Ni", "Ni", "Ni", "Ni", "Ni", "Ni", "Ni", "Ni", "Ni", "Ni", "Ni", "Ni", "Ni", "Ni", "Ni", "Ni", "Ni", "Ni", "Ni", "Ni", "Ni", "Ni", "Ni", "Ni", "Ni", "Ni", "Ni", "Ni", "Ni", "Ni", "Ni", "Ni", "Ni", "Ni", "Ni", "Ni", "Ni", "Ni", "Ni", "Ni", "Ni", "Ni", "Ni", "Ni", "Ni", "Ni", "Ni", "Ni", "Ni", "Ni", "Ni", "Ni", "Ni", "Ni", "Ni", "Ni", "Ni", "Ni"], "cell": [[10.4352, 0.0, 0.0], [0.0, 10.4352, 0.0], [0.0, 0.0, 10.4352]], "positions": [[0.001142, 0.002503, 0.005775], [0.001142, 1.79347, 1.796742], [1.792109, 0.002503, 1.796742], [1.792109, 1.79347, 0.005775], [0.001142, 0.002503, 3.499255], [0.001142, 1.746867, 5.223375], [1.745505, 0.002503, 5.223375], [1.749007, 1.750369, 3.496778], [0.001142, 0.002503, 6.947496], [0.001142, 1.79347, 8.650008], [1.792109, 0.002503, 8.650008], [1.749007, 1.750369, 6.949972], [0.001142, 3.495983, 0.005775], [0.001142, 5.220103, 1.750139], [1.749007, 3.493506, 1.753641], [1.745505, 5.220103, 0.005775], [0.001142, 3.50045, 3.503722], [0.001142, 5.220103, 5.223375], [1.746475, 3.485497, 5.223375], [1.746475, 5.220103, 3.488769], [0.001142, 3.50045, 6.943028], [0.001142, 5.220103, 8.696612], [1.749007, 3.493506, 8.69311], [1.746475, 5.220103, 6.957981], [0.001142, 6.944224, 0.005775], [0.001142, 8.646736, 1.796742], [1.749007, 6.9467, 1.753641], [1.792109, 8.646736, 0.005775], [0.001142, 6.939756, 3.503722], [0.001142, 8.69334, 5.223375], [1.746475, 6.954709, 5.223375], [1.749007, 8.689838, 3.496778], [0.001142, 6.939756, 6.943028], [0.001142, 8.646736, 8.650008], [1.749007, 6.9467, 8.69311], [1.749007, 8.689838, 6.949972], [3.494621, 0.002503, 0.005775], [3.492145, 1.750369, 1.753641], [5.218742, 0.002503, 1.750139], [5.218742, 1.746867, 0.005775], [3.499089, 0.002503, 3.503722], [3.484136, 1.747836, 5.223375], [5.218742, 0.002503, 5.223375], [5.218742, 1.747836, 3.488769], [3.499089, 0.002503, 6.943028], [3.492145, 1.750369, 8.69311], [5.218742, 0.002503, 8.696612], [5.218742, 1.747836, 6.957981], [3.499089, 3.50045, 0.005775], [3.484136, 5.220103, 1.751108], [5.218742, 3.485497, 1.751108], [5.218742, 5.220103, 0.005775], [3.483146, 3.484507, 3.487779], [3.483125, 5.220103, 5.223375], [5.218742, 3.484486, 5.223375], [5.218742, 5.220103, 3.487758], [3.483146, 3.484507, 6.958971], [3.484136, 5.220103, 8.695642], [5.218742, 3.485497, 8.695642], [5.218742, 5.220103, 6.958992], [3.499089, 6.939756, 0.005775], [3.492145, 8.689838, 1.753641], [5.218742, 6.954709, 1.751108], [5.218742, 8.69334, 0.005775], [3.483146, 6.955699, 3.487779], [3.484136, 8.69237, 5.223375], [5.218742, 6.95572, 5.223375], [5.218742, 8.69237, 3.488769], [3.483146, 6.955699, 6.958971], [3.492145, 8.689838, 8.69311], [5.218742, 6.954709, 8.695642], [5.218742, 8.69237, 6.957981], [6.942862, 0.002503, 0.005775], [6.945338, 1.750369, 1.753641], [8.645375, 0.002503, 1.796742], [8.645375, 1.79347, 0.005775], [6.938395, 0.002503, 3.503722], [6.953348, 1.747836, 5.223375], [8.691978, 0.002503, 5.223375], [8.688476, 1.750369, 3.496778], [6.938395, 0.002503, 6.943028], [6.945338, 1.750369, 8.69311], [8.645375, 0.002503, 8.650008], [8.688476, 1.750369, 6.949972], [6.938395, 3.50045, 0.005775], [6.953348, 5.220103, 1.751108], [8.688476, 3.493506, 1.753641], [8.691978, 5.220103, 0.005775], [6.954338, 3.484507, 3.487779], [6.954359, 5.220103, 5.223375], [8.691009, 3.485497, 5.223375], [8.691009, 5.220103, 3.488769], [6.954338, 3.484507, 6.958971], [6.953348, 5.220103, 8.695642], [8.688476, 3.493506, 8.69311], [8.691009, 5.220103, 6.957981], [6.938395, 6.939756, 0.005775], [6.945338, 8.689838, 1.753641], [8.688476, 6.9467, 1.753641], [8.645375, 8.646736, 0.005775], [6.954338, 6.955699, 3.487779], [6.953348, 8.69237, 5.223375], [8.691009, 6.954709, 5.223375], [8.688476, 8.689838, 3.496778], [6.954338, 6.955699, 6.958971], [6.945338, 8.689838, 8.69311], [8.688476, 6.9467, 8.69311], [8.688476, 8.689838, 6.949972]]}}, {"cell": "clean Σ5(210) tilt boundary", "dft_version": "0.2.0", "k_mesh": [5, 4, 2], "energy_eV": -514375.4687607335, "stress_GPa": [[2.1371, 0.0001, -0.1348], [0.0001, 3.2277, -0.0637], [-0.1348, -0.0637, -0.5934]], "total_site_moment_bohr_magnetons": 72.12, "start_made_by": "relaxation in the learned potential PET-OMat", "start_angstrom": {"symbols": ["Ni", "Ni", "Ni", "Ni", "Ni", "Ni", "Ni", "Ni", "Ni", "Ni", "Ni", "Ni", "Ni", "Ni", "Ni", "Ni", "Ni", "Ni", "Ni", "Ni", "Ni", "Ni", "Ni", "Ni", "Ni", "Ni", "Ni", "Ni", "Ni", "Ni", "Ni", "Ni", "Ni", "Ni", "Ni", "Ni", "Ni", "Ni", "Ni", "Ni", "Ni", "Ni", "Ni", "Ni", "Ni", "Ni", "Ni", "Ni", "Ni", "Ni", "Ni", "Ni", "Ni", "Ni", "Ni", "Ni", "Ni", "Ni", "Ni", "Ni", "Ni", "Ni", "Ni", "Ni", "Ni", "Ni", "Ni", "Ni", "Ni", "Ni", "Ni", "Ni", "Ni", "Ni", "Ni", "Ni", "Ni", "Ni", "Ni", "Ni", "Ni", "Ni", "Ni", "Ni", "Ni", "Ni", "Ni", "Ni"], "cell": [[6.9568, 0.0, 0.0], [0.0, 7.777939, -0.0], [-0.028987, 1.490772, 17.769768]], "positions": [[1.725689, 1.976491, 14.00694], [3.465594, 3.524766, 14.529342], [1.725414, 5.067471, 15.390601], [1.724205, 2.766764, 16.230009], [3.46329, 4.294978, 16.908952], [6.940482, 1.99427, 17.748361], [1.750888, 2.046204, 0.839851], [3.490792, 3.594479, 1.362253], [3.485547, 1.214253, 2.464736], [1.741833, 2.018969, 4.109696], [1.741341, 7.460923, 3.548519], [6.948535, 8.245686, 12.904457], [1.735941, 1.999016, 11.820674], [3.474649, 3.552001, 11.259497], [3.475516, 1.204352, 10.425096], [1.737266, 2.798121, 9.601908], [1.737673, 8.230225, 8.861344], [3.477462, 2.002513, 8.084547], [1.73902, 3.568457, 7.284646], [1.739609, 1.229714, 6.507849], [3.479215, 2.772849, 5.767285], [3.480165, 0.477648, 4.944097], [3.464889, 5.86546, 14.00694], [5.204794, 7.413736, 14.529342], [3.464614, 8.956441, 15.390601], [3.463405, 6.655733, 16.230009], [5.20249, 8.183947, 16.908952], [1.722882, 5.88324, 17.748361], [3.490088, 5.935173, 0.839851], [5.229992, 7.483448, 1.362253], [5.224747, 5.103223, 2.464736], [3.481033, 5.907939, 4.109696], [3.480541, 3.571954, 3.548519], [1.730935, 4.356716, 12.904457], [3.475141, 5.887986, 11.820674], [5.213849, 7.44097, 11.259497], [5.214716, 5.093322, 10.425096], [3.476466, 6.68709, 9.601908], [3.476873, 4.341256, 8.861344], [5.216662, 5.891482, 8.084547], [3.47822, 7.457426, 7.284646], [3.478809, 5.118683, 6.507849], [5.218415, 6.661819, 5.767285], [5.219365, 4.366617, 4.944097], [5.204089, 1.976491, 14.00694], [6.943994, 3.524766, 14.529342], [5.203814, 5.067471, 15.390601], [5.202605, 2.766764, 16.230009], [6.94169, 4.294978, 16.908952], [3.462082, 1.99427, 17.748361], [5.229288, 2.046204, 0.839851], [6.969192, 3.594479, 1.362253], [6.963947, 1.214253, 2.464736], [5.220233, 2.018969, 4.109696], [5.219741, 7.460923, 3.548519], [3.470135, 8.245686, 12.904457], [5.214341, 1.999016, 11.820674], [6.953049, 3.552001, 11.259497], [6.953916, 1.204352, 10.425096], [5.215666, 2.798121, 9.601908], [5.216073, 8.230225, 8.861344], [6.955862, 2.002513, 8.084547], [5.21742, 3.568457, 7.284646], [5.218009, 1.229714, 6.507849], [6.957615, 2.772849, 5.767285], [6.958565, 0.477648, 4.944097], [6.943289, 5.86546, 14.00694], [1.726394, 7.413736, 14.529342], [6.943014, 8.956441, 15.390601], [6.941805, 6.655733, 16.230009], [1.72409, 8.183947, 16.908952], [5.201282, 5.88324, 17.748361], [6.968488, 5.935173, 0.839851], [1.751592, 7.483448, 1.362253], [1.746347, 5.103223, 2.464736], [6.959433, 5.907939, 4.109696], [6.958941, 3.571954, 3.548519], [5.209335, 4.356716, 12.904457], [6.953541, 5.887986, 11.820674], [1.735449, 7.44097, 11.259497], [1.736316, 5.093322, 10.425096], [6.954866, 6.68709, 9.601908], [6.955273, 4.341256, 8.861344], [1.738262, 5.891482, 8.084547], [6.95662, 7.457426, 7.284646], [6.957209, 5.118683, 6.507849], [1.740015, 6.661819, 5.767285], [1.740965, 4.366617, 4.944097]]}, "relaxed_by_dft_angstrom": {"symbols": ["Ni", "Ni", "Ni", "Ni", "Ni", "Ni", "Ni", "Ni", "Ni", "Ni", "Ni", "Ni", "Ni", "Ni", "Ni", "Ni", "Ni", "Ni", "Ni", "Ni", "Ni", "Ni", "Ni", "Ni", "Ni", "Ni", "Ni", "Ni", "Ni", "Ni", "Ni", "Ni", "Ni", "Ni", "Ni", "Ni", "Ni", "Ni", "Ni", "Ni", "Ni", "Ni", "Ni", "Ni", "Ni", "Ni", "Ni", "Ni", "Ni", "Ni", "Ni", "Ni", "Ni", "Ni", "Ni", "Ni", "Ni", "Ni", "Ni", "Ni", "Ni", "Ni", "Ni", "Ni", "Ni", "Ni", "Ni", "Ni", "Ni", "Ni", "Ni", "Ni", "Ni", "Ni", "Ni", "Ni", "Ni", "Ni", "Ni", "Ni", "Ni", "Ni", "Ni", "Ni", "Ni", "Ni", "Ni", "Ni"], "cell": [[6.9568, 0.0, 0.0], [0.0, 7.777939, 0.0], [-0.028987, 1.490772, 17.769768]], "positions": [[1.725985, 1.972552, 14.000252], [3.465675, 3.532944, 14.53777], [1.725301, 5.07047, 15.395501], [1.724402, 2.764962, 16.223142], [3.463093, 4.296779, 16.915819], [6.940594, 1.991271, 17.74346], [1.750807, 2.038026, 0.831423], [3.490496, 3.598417, 1.368941], [3.485881, 1.221099, 2.466996], [1.742325, 2.009432, 4.12137], [1.741879, 7.462393, 3.549347], [6.948201, 8.238841, 12.902197], [1.735403, 1.997546, 11.819846], [3.474157, 3.561537, 11.247823], [3.475233, 1.210341, 10.416541], [1.736974, 2.797215, 9.600503], [1.737571, 8.229402, 8.856808], [3.477402, 2.004237, 8.085435], [1.739079, 3.566733, 7.283758], [1.739711, 1.230537, 6.512385], [3.479508, 2.773755, 5.76869], [3.480449, 0.471659, 4.952652], [3.465185, 5.861522, 14.000252], [5.204875, 7.421913, 14.53777], [3.464501, 8.95944, 15.395501], [3.463602, 6.653932, 16.223142], [5.202293, 8.185749, 16.915819], [1.722994, 5.880241, 17.74346], [3.490007, 5.926995, 0.831423], [5.229696, 7.487387, 1.368941], [5.225081, 5.110068, 2.466996], [3.481525, 5.898402, 4.12137], [3.481079, 3.573424, 3.549347], [1.730601, 4.349871, 12.902197], [3.474603, 5.886515, 11.819846], [5.213357, 7.450507, 11.247823], [5.214433, 5.09931, 10.416541], [3.476174, 6.686184, 9.600503], [3.476771, 4.340433, 8.856808], [5.216602, 5.893207, 8.085435], [3.478279, 7.455702, 7.283758], [3.478911, 5.119506, 6.512385], [5.218708, 6.662724, 5.76869], [5.219649, 4.360629, 4.952652], [5.204385, 1.972552, 14.000252], [6.944075, 3.532944, 14.53777], [5.203701, 5.07047, 15.395501], [5.202802, 2.764962, 16.223142], [6.941493, 4.296779, 16.915819], [3.462194, 1.991271, 17.74346], [5.229207, 2.038026, 0.831423], [6.968896, 3.598417, 1.368941], [6.964281, 1.221099, 2.466996], [5.220725, 2.009432, 4.12137], [5.220279, 7.462393, 3.549347], [3.469801, 8.238841, 12.902197], [5.213803, 1.997546, 11.819846], [6.952557, 3.561537, 11.247823], [6.953633, 1.210341, 10.416541], [5.215374, 2.797215, 9.600503], [5.215971, 8.229402, 8.856808], [6.955802, 2.004237, 8.085435], [5.217479, 3.566733, 7.283758], [5.218111, 1.230537, 6.512385], [6.957908, 2.773755, 5.76869], [6.958849, 0.471659, 4.952652], [6.943585, 5.861522, 14.000252], [1.726475, 7.421913, 14.53777], [6.942901, 8.95944, 15.395501], [6.942002, 6.653932, 16.223142], [1.723893, 8.185749, 16.915819], [5.201394, 5.880241, 17.74346], [6.968407, 5.926995, 0.831423], [1.751296, 7.487387, 1.368941], [1.746681, 5.110068, 2.466996], [6.959925, 5.898402, 4.12137], [6.959479, 3.573424, 3.549347], [5.209001, 4.349871, 12.902197], [6.953003, 5.886515, 11.819846], [1.734957, 7.450507, 11.247823], [1.736033, 5.09931, 10.416541], [6.954574, 6.686184, 9.600503], [6.955171, 4.340433, 8.856808], [1.738202, 5.893207, 8.085435], [6.956679, 7.455702, 7.283758], [6.957311, 5.119506, 6.512385], [1.740308, 6.662724, 5.76869], [1.741249, 4.360629, 4.952652]]}}, {"cell": "Σ5(210) tilt boundary with one Sb", "site": "in place of one Ni, 0.0 Å from site 3, 12 neighbours at 2.62–2.68 Å and the next at 3.48", "energy_from_the_grain_eV": -0.977, "dft_version": "0.2.0", "k_mesh": [5, 4, 2], "energy_eV": -515029.9710436746, "stress_GPa": [[0.6224, 0.0003, -0.134], [0.0003, 1.7806, -0.0654], [-0.134, -0.0654, -2.6617]], "total_site_moment_bohr_magnetons": 69.08, "start_made_by": "relaxation in the learned potential PET-OMat", "start_angstrom": {"symbols": ["Ni", "Ni", "Ni", "Ni", "Ni", "Ni", "Ni", "Ni", "Ni", "Ni", "Ni", "Ni", "Ni", "Ni", "Ni", "Ni", "Ni", "Ni", "Ni", "Ni", "Ni", "Ni", "Ni", "Ni", "Ni", "Ni", "Ni", "Ni", "Ni", "Ni", "Ni", "Ni", "Ni", "Ni", "Ni", "Ni", "Ni", "Ni", "Ni", "Ni", "Ni", "Ni", "Ni", "Ni", "Ni", "Ni", "Ni", "Ni", "Ni", "Ni", "Ni", "Ni", "Ni", "Ni", "Ni", "Sb", "Ni", "Ni", "Ni", "Ni", "Ni", "Ni", "Ni", "Ni", "Ni", "Ni", "Ni", "Ni", "Ni", "Ni", "Ni", "Ni", "Ni", "Ni", "Ni", "Ni", "Ni", "Ni", "Ni", "Ni", "Ni", "Ni", "Ni", "Ni", "Ni", "Ni", "Ni", "Ni"], "cell": [[6.9568, 0.0, 0.0], [0.0, 7.777939, 0.0], [-0.028987, 1.490772, 17.769768]], "positions": [[1.678361, 2.006874, 14.030349], [3.465652, 3.52319, 14.578865], [1.719419, 5.067345, 15.424182], [1.72126, 2.773553, 16.264827], [3.463421, 4.305133, 16.93906], [6.940856, 2.006115, 17.781197], [1.748214, 2.056249, 0.868124], [3.490112, 3.613833, 1.380566], [3.485076, 1.22957, 2.485769], [1.741436, 2.016673, 4.117063], [1.741849, 7.465887, 3.564116], [6.948617, 8.230699, 12.910516], [1.684892, 2.019872, 11.804145], [3.474647, 3.539622, 11.222076], [3.475982, 1.230806, 10.348991], [1.73384, 2.791322, 9.574782], [1.736658, 8.226783, 8.819705], [3.477545, 2.008753, 8.051463], [1.738909, 3.567112, 7.267771], [1.73894, 1.232688, 6.494283], [3.479315, 2.777533, 5.758166], [3.47989, 0.476246, 4.952776], [3.464827, 5.819929, 14.029153], [5.241258, 7.415823, 14.630569], [3.464027, 8.995251, 15.478397], [3.463827, 6.658592, 16.252053], [5.20345, 8.195175, 16.965149], [1.725547, 5.890566, 17.76665], [3.490176, 5.943015, 0.858808], [5.22961, 7.505178, 1.3957], [5.22225, 5.116082, 2.480133], [3.481198, 5.903695, 4.123051], [3.480123, 3.580318, 3.553546], [1.725935, 4.336154, 12.90865], [3.47449, 5.832433, 11.802027], [5.249285, 7.434622, 11.171053], [5.219589, 5.084103, 10.399514], [3.476291, 6.675978, 9.583101], [3.476819, 4.333535, 8.843872], [5.213906, 5.887233, 8.073386], [3.478152, 7.454583, 7.272462], [3.478831, 5.119121, 6.505987], [5.217592, 6.661717, 5.768075], [5.21924, 4.365976, 4.949007], [5.25213, 2.007634, 14.03021], [6.944368, 3.562975, 14.586314], [5.209658, 5.066974, 15.423799], [5.206478, 2.773481, 16.265102], [6.941631, 4.302857, 16.952134], [3.462451, 2.016921, 17.792324], [5.231686, 2.056261, 0.868601], [6.968953, 3.619665, 1.384378], [6.964553, 1.227416, 2.485196], [5.220717, 2.016725, 4.116542], [5.218333, 7.466391, 3.56417], [3.469852, 8.213647, 12.909904], [5.264709, 2.020048, 11.804235], [6.952965, 3.580454, 11.211095], [6.953816, 1.207128, 10.370728], [5.218583, 2.791566, 9.574893], [5.21718, 8.226594, 8.819796], [6.955784, 2.002878, 8.06144], [5.217466, 3.567209, 7.26784], [5.218621, 1.232596, 6.494086], [6.957677, 2.776754, 5.76068], [6.958552, 0.475557, 4.951341], [6.94343, 5.864136, 14.008474], [1.690041, 7.416094, 14.630152], [6.942788, 8.969715, 15.454334], [6.942109, 6.648962, 16.267375], [1.722772, 8.19503, 16.965099], [5.199275, 5.8902, 17.766671], [6.968138, 5.943159, 0.865334], [1.751232, 7.50498, 1.395446], [1.748869, 5.11677, 2.480523], [6.959309, 5.904317, 4.119481], [6.9586, 3.579741, 3.555103], [5.213716, 4.336219, 12.908672], [6.953038, 5.878448, 11.821263], [1.699809, 7.434205, 11.17048], [1.731395, 5.083618, 10.399611], [6.954596, 6.665534, 9.568128], [6.955393, 4.333405, 8.831128], [1.740741, 5.887183, 8.07341], [6.956526, 7.453591, 7.268202], [6.95709, 5.120454, 6.501907], [1.740963, 6.661709, 5.76814], [1.740917, 4.366219, 4.948996]]}, "relaxed_by_dft_angstrom": {"symbols": ["Ni", "Ni", "Ni", "Ni", "Ni", "Ni", "Ni", "Ni", "Ni", "Ni", "Ni", "Ni", "Ni", "Ni", "Ni", "Ni", "Ni", "Ni", "Ni", "Ni", "Ni", "Ni", "Ni", "Ni", "Ni", "Ni", "Ni", "Ni", "Ni", "Ni", "Ni", "Ni", "Ni", "Ni", "Ni", "Ni", "Ni", "Ni", "Ni", "Ni", "Ni", "Ni", "Ni", "Ni", "Ni", "Ni", "Ni", "Ni", "Ni", "Ni", "Ni", "Ni", "Ni", "Ni", "Ni", "Sb", "Ni", "Ni", "Ni", "Ni", "Ni", "Ni", "Ni", "Ni", "Ni", "Ni", "Ni", "Ni", "Ni", "Ni", "Ni", "Ni", "Ni", "Ni", "Ni", "Ni", "Ni", "Ni", "Ni", "Ni", "Ni", "Ni", "Ni", "Ni", "Ni", "Ni", "Ni", "Ni"], "cell": [[6.9568, 0.0, 0.0], [0.0, 7.777939, 0.0], [-0.028987, 1.490772, 17.769768]], "positions": [[1.668529, 2.006078, 14.030644], [3.465393, 3.520507, 14.573883], [1.722707, 5.066627, 15.424271], [1.722986, 2.774161, 16.266802], [3.463005, 4.303102, 16.940029], [6.940379, 2.008182, 17.783441], [1.750027, 2.055165, 0.870054], [3.49046, 3.610792, 1.382126], [3.485847, 1.22683, 2.483515], [1.742297, 2.020097, 4.11436], [1.741566, 7.468485, 3.564146], [6.948246, 8.230417, 12.910401], [1.673811, 2.019276, 11.805741], [3.47437, 3.535715, 11.227489], [3.475742, 1.232503, 10.354986], [1.736776, 2.791587, 9.574577], [1.738028, 8.228624, 8.817666], [3.477477, 2.008139, 8.050954], [1.739344, 3.568469, 7.266691], [1.739207, 1.233608, 6.492755], [3.479514, 2.778928, 5.757739], [3.480388, 0.479469, 4.950014], [3.464904, 5.826451, 14.029868], [5.248485, 7.406775, 14.644052], [3.463929, 8.996829, 15.473006], [3.463399, 6.658178, 16.256866], [5.202273, 8.196513, 16.966703], [1.725099, 5.890352, 17.767927], [3.489793, 5.942107, 0.863856], [5.230274, 7.50281, 1.39645], [5.221938, 5.11511, 2.480797], [3.481439, 5.907366, 4.120365], [3.481035, 3.584025, 3.554969], [1.718956, 4.340615, 12.909791], [3.474751, 5.835685, 11.803258], [5.255748, 7.425242, 11.157698], [5.216293, 5.081402, 10.399693], [3.476276, 6.676333, 9.581362], [3.476782, 4.332843, 8.842094], [5.21371, 5.888046, 8.073386], [3.478267, 7.455732, 7.27], [3.478826, 5.120286, 6.502805], [5.217607, 6.663411, 5.766883], [5.220908, 4.369266, 4.946844], [5.261699, 2.006517, 14.030359], [6.943837, 3.557633, 14.59182], [5.206105, 5.0665, 15.424069], [5.203757, 2.77407, 16.266694], [6.941335, 4.303981, 16.950555], [3.461972, 2.013154, 17.792208], [5.229613, 2.05514, 0.869907], [6.968724, 3.614527, 1.384843], [6.964166, 1.228209, 2.483841], [5.22077, 2.020087, 4.114468], [5.220319, 7.468455, 3.564139], [3.469827, 8.22598, 12.910909], [5.275397, 2.01888, 11.805499], [6.952762, 3.575072, 11.205568], [6.953754, 1.20697, 10.362259], [5.215778, 2.791667, 9.574502], [5.215783, 8.228559, 8.817696], [6.955902, 2.005347, 8.060331], [5.217235, 3.568455, 7.266681], [5.21866, 1.233583, 6.492809], [6.957882, 2.778426, 5.759747], [6.958777, 0.478782, 4.950647], [6.94371, 5.857915, 14.010736], [1.682146, 7.407117, 14.643738], [6.942704, 8.971264, 15.464254], [6.941901, 6.649864, 16.269944], [1.723467, 8.196476, 16.966757], [5.199042, 5.890441, 17.767875], [6.968252, 5.941555, 0.868966], [1.750432, 7.50286, 1.396464], [1.749611, 5.11504, 2.480738], [6.959887, 5.90761, 4.11684], [6.959382, 3.581934, 3.554932], [5.220626, 4.340543, 12.909433], [6.952855, 5.871964, 11.8202], [1.693236, 7.424978, 11.157234], [1.734193, 5.081262, 10.399809], [6.954551, 6.665768, 9.567097], [6.95521, 4.334492, 8.831096], [1.741047, 5.888078, 8.073455], [6.956689, 7.455434, 7.266924], [6.957301, 5.121, 6.501205], [1.741269, 6.663411, 5.766867], [1.739867, 4.369216, 4.946804]]}}, {"cell": "Σ5(210) tilt boundary with one Sb", "site": "in place of one Ni, 0.2 Å from site 2, 11 neighbours at 2.47–2.74 Å and the next at 3.10", "energy_from_the_grain_eV": -0.594, "dft_version": "0.2.0", "k_mesh": [5, 4, 2], "energy_eV": -515029.60769452807, "stress_GPa": [[0.4514, 0.0024, -0.1344], [0.0024, 1.4989, 0.0561], [-0.1344, 0.0561, -2.1426]], "total_site_moment_bohr_magnetons": 69.08, "start_made_by": "relaxation in the learned potential PET-OMat", "start_angstrom": {"symbols": ["Ni", "Sb", "Ni", "Ni", "Ni", "Ni", "Ni", "Ni", "Ni", "Ni", "Ni", "Ni", "Ni", "Ni", "Ni", "Ni", "Ni", "Ni", "Ni", "Ni", "Ni", "Ni", "Ni", "Ni", "Ni", "Ni", "Ni", "Ni", "Ni", "Ni", "Ni", "Ni", "Ni", "Ni", "Ni", "Ni", "Ni", "Ni", "Ni", "Ni", "Ni", "Ni", "Ni", "Ni", "Ni", "Ni", "Ni", "Ni", "Ni", "Ni", "Ni", "Ni", "Ni", "Ni", "Ni", "Ni", "Ni", "Ni", "Ni", "Ni", "Ni", "Ni", "Ni", "Ni", "Ni", "Ni", "Ni", "Ni", "Ni", "Ni", "Ni", "Ni", "Ni", "Ni", "Ni", "Ni", "Ni", "Ni", "Ni", "Ni", "Ni", "Ni", "Ni", "Ni", "Ni", "Ni", "Ni", "Ni"], "cell": [[6.9568, 0.0, 0.0], [0.0, 7.777939, 0.0], [-0.028987, 1.490772, 17.769768]], "positions": [[1.614694, 1.917177, 13.994222], [3.467868, 3.523785, 14.340232], [1.709402, 5.105607, 15.438845], [1.702192, 2.745854, 16.262492], [3.462675, 4.286879, 16.953902], [6.940786, 1.983663, 17.79373], [1.7537, 2.034907, 0.855812], [3.490202, 3.590594, 1.399113], [3.485714, 1.22326, 2.484951], [1.74251, 2.01814, 4.128547], [1.741036, 7.471311, 3.564844], [6.948061, 8.187926, 12.877871], [1.724839, 1.998591, 11.802818], [3.47455, 3.566474, 11.222268], [3.475671, 1.217832, 10.408483], [1.741294, 2.80137, 9.586084], [1.739275, 8.23459, 8.850762], [3.477304, 2.008815, 8.080328], [1.739738, 3.573226, 7.279815], [1.739688, 1.237078, 6.513255], [3.47901, 2.779911, 5.773895], [3.480121, 0.480045, 4.960598], [3.464691, 5.99512, 13.99809], [5.237836, 7.422879, 14.579267], [3.464119, 8.907281, 15.400406], [3.463355, 6.638729, 16.269899], [5.19146, 8.170107, 16.957061], [1.72345, 5.87478, 17.783634], [3.489909, 5.921521, 0.874869], [5.223895, 7.488434, 1.39211], [5.226743, 5.108438, 2.49156], [3.480928, 5.908331, 4.126593], [3.480221, 3.583286, 3.569121], [1.617544, 4.377943, 12.839247], [3.474891, 5.875223, 11.811898], [5.198571, 7.453402, 11.234765], [5.216198, 5.10959, 10.392634], [3.476347, 6.690467, 9.59287], [3.476829, 4.349188, 8.842343], [5.216136, 5.901008, 8.076194], [3.478381, 7.461942, 7.283911], [3.478858, 5.127815, 6.509757], [5.218528, 6.670634, 5.772195], [5.21967, 4.369697, 4.960866], [5.31644, 1.914698, 13.994177], [6.943326, 3.554156, 14.604744], [5.219025, 5.106384, 15.439125], [5.225083, 2.745812, 16.262531], [6.941637, 4.295291, 16.958572], [3.46217, 1.980744, 17.759114], [5.225883, 2.034978, 0.855264], [6.968526, 3.594335, 1.396859], [6.963675, 1.223511, 2.488877], [5.219446, 2.018095, 4.128667], [5.219446, 7.471146, 3.564791], [3.470569, 8.258332, 12.893717], [5.224725, 1.99908, 11.80214], [6.953253, 3.561427, 11.177812], [6.954221, 1.202182, 10.402703], [5.21123, 2.801402, 9.585773], [5.214636, 8.234776, 8.850853], [6.955912, 2.008909, 8.083257], [5.216587, 3.573037, 7.279641], [5.217846, 1.237374, 6.513169], [6.957972, 2.779185, 5.776198], [6.958525, 0.481007, 4.959477], [6.943329, 5.873075, 14.003385], [1.693292, 7.423477, 14.578933], [6.942931, 8.939733, 15.482058], [6.942306, 6.651923, 16.265046], [1.734606, 8.170175, 16.957257], [5.201122, 5.874674, 17.783375], [6.967899, 5.925396, 0.870391], [1.756448, 7.488121, 1.392323], [1.744381, 5.109151, 2.491461], [6.959612, 5.908272, 4.12643], [6.958449, 3.580556, 3.569726], [5.323466, 4.376388, 12.836965], [6.952754, 5.915262, 11.797489], [1.750523, 7.453267, 11.234789], [1.735085, 5.109539, 10.393131], [6.954631, 6.690951, 9.585275], [6.955407, 4.348065, 8.83509], [1.738801, 5.901089, 8.07636], [6.956524, 7.463906, 7.281006], [6.957069, 5.128295, 6.508542], [1.740145, 6.670588, 5.772386], [1.740421, 4.36976, 4.960822]]}, "relaxed_by_dft_angstrom": {"symbols": ["Ni", "Sb", "Ni", "Ni", "Ni", "Ni", "Ni", "Ni", "Ni", "Ni", "Ni", "Ni", "Ni", "Ni", "Ni", "Ni", "Ni", "Ni", "Ni", "Ni", "Ni", "Ni", "Ni", "Ni", "Ni", "Ni", "Ni", "Ni", "Ni", "Ni", "Ni", "Ni", "Ni", "Ni", "Ni", "Ni", "Ni", "Ni", "Ni", "Ni", "Ni", "Ni", "Ni", "Ni", "Ni", "Ni", "Ni", "Ni", "Ni", "Ni", "Ni", "Ni", "Ni", "Ni", "Ni", "Ni", "Ni", "Ni", "Ni", "Ni", "Ni", "Ni", "Ni", "Ni", "Ni", "Ni", "Ni", "Ni", "Ni", "Ni", "Ni", "Ni", "Ni", "Ni", "Ni", "Ni", "Ni", "Ni", "Ni", "Ni", "Ni", "Ni", "Ni", "Ni", "Ni", "Ni", "Ni", "Ni"], "cell": [[6.9568, 0.0, 0.0], [0.0, 7.777939, 0.0], [-0.028987, 1.490772, 17.769768]], "positions": [[1.605357, 1.909892, 13.998926], [3.467226, 3.509941, 14.31894], [1.706476, 5.105085, 15.439984], [1.699176, 2.744089, 16.267635], [3.462944, 4.286035, 16.947125], [6.940357, 1.983189, 17.793405], [1.752178, 2.035769, 0.858807], [3.490383, 3.588159, 1.395814], [3.485747, 1.220783, 2.484696], [1.743018, 2.019636, 4.127459], [1.741188, 7.472273, 3.564401], [6.948053, 8.190907, 12.880469], [1.72576, 1.998904, 11.807352], [3.474417, 3.567584, 11.220094], [3.475069, 1.220027, 10.409203], [1.741317, 2.80262, 9.588284], [1.738738, 8.236046, 8.851338], [3.477301, 2.008937, 8.079968], [1.739772, 3.573835, 7.280764], [1.739868, 1.237927, 6.512042], [3.479423, 2.781624, 5.773854], [3.480324, 0.481264, 4.958802], [3.464209, 6.001235, 13.999559], [5.238343, 7.417636, 14.577748], [3.464456, 8.907351, 15.407165], [3.463322, 6.636938, 16.271007], [5.191565, 8.16784, 16.954712], [1.721795, 5.873719, 17.78517], [3.48977, 5.921984, 0.875441], [5.224521, 7.484683, 1.391193], [5.226137, 5.107312, 2.490495], [3.481432, 5.909029, 4.124163], [3.480956, 3.581287, 3.566609], [1.607197, 4.385992, 12.827979], [3.474927, 5.885771, 11.814649], [5.198051, 7.453673, 11.236855], [5.215201, 5.110168, 10.394791], [3.476011, 6.690169, 9.59191], [3.476654, 4.3497, 8.844187], [5.215941, 5.901689, 8.076368], [3.478186, 7.463018, 7.282681], [3.478829, 5.128425, 6.508954], [5.218894, 6.671485, 5.771204], [5.219108, 4.370822, 4.959822], [5.326125, 1.908429, 13.998475], [6.943829, 3.550484, 14.599535], [5.222028, 5.105551, 15.439346], [5.227504, 2.743945, 16.267153], [6.941104, 4.296546, 16.958304], [3.462072, 1.985194, 17.764385], [5.227446, 2.035664, 0.858707], [6.968701, 3.592239, 1.39657], [6.963897, 1.219953, 2.490201], [5.219806, 2.01965, 4.127507], [5.220704, 7.472273, 3.5644], [3.470826, 8.259486, 12.89346], [5.223636, 1.998618, 11.806547], [6.952729, 3.562094, 11.18424], [6.953868, 1.204144, 10.405608], [5.210973, 2.802565, 9.587939], [5.214739, 8.23605, 8.851277], [6.955763, 2.00989, 8.084194], [5.216626, 3.573913, 7.280724], [5.217767, 1.237913, 6.512095], [6.957765, 2.780474, 5.775715], [6.958719, 0.482608, 4.958961], [6.944008, 5.868899, 14.004741], [1.692284, 7.418299, 14.578316], [6.94301, 8.934732, 15.486257], [6.94187, 6.651259, 16.263284], [1.734491, 8.167855, 16.954928], [5.202208, 5.873815, 17.785079], [6.968253, 5.923853, 0.869003], [1.756234, 7.484793, 1.391275], [1.745196, 5.107297, 2.490556], [6.95983, 5.909029, 4.125517], [6.959394, 3.581676, 3.56947], [5.333498, 4.384178, 12.826102], [6.952214, 5.919521, 11.796346], [1.750205, 7.453559, 11.237649], [1.735227, 5.110307, 10.395501], [6.954668, 6.693793, 9.585262], [6.955251, 4.34851, 8.837751], [1.738776, 5.901605, 8.07646], [6.956634, 7.464703, 7.281038], [6.957243, 5.128281, 6.508822], [1.739925, 6.671484, 5.771232], [1.74158, 4.370794, 4.959898]]}}, {"cell": "Σ5(210) tilt boundary with one Sb", "site": "in place of one Ni, 0.1 Å from site 1, with like sites only 2.18 Å apart, 10 neighbours at 2.30–2.69 Å and the next at 3.39", "energy_from_the_grain_eV": -0.59, "dft_version": "0.2.0", "k_mesh": [5, 4, 2], "energy_eV": -515029.57823022176, "stress_GPa": [[0.3295, 0.0025, -0.1288], [0.0025, 1.4139, 0.068], [-0.1288, 0.068, -2.7927]], "total_site_moment_bohr_magnetons": 68.9, "start_made_by": "relaxation in the learned potential PET-OMat", "start_angstrom": {"symbols": ["Ni", "Ni", "Ni", "Ni", "Ni", "Ni", "Ni", "Ni", "Ni", "Ni", "Ni", "Ni", "Ni", "Ni", "Ni", "Ni", "Ni", "Ni", "Ni", "Ni", "Ni", "Ni", "Ni", "Ni", "Ni", "Ni", "Ni", "Ni", "Ni", "Ni", "Ni", "Ni", "Ni", "Ni", "Ni", "Ni", "Ni", "Ni", "Ni", "Ni", "Ni", "Ni", "Ni", "Ni", "Ni", "Ni", "Ni", "Ni", "Ni", "Ni", "Ni", "Ni", "Ni", "Ni", "Ni", "Ni", "Ni", "Ni", "Ni", "Ni", "Ni", "Ni", "Ni", "Ni", "Ni", "Ni", "Ni", "Ni", "Ni", "Ni", "Ni", "Ni", "Ni", "Ni", "Ni", "Ni", "Ni", "Ni", "Sb", "Ni", "Ni", "Ni", "Ni", "Ni", "Ni", "Ni", "Ni", "Ni"], "cell": [[6.9568, 0.0, 0.0], [0.0, 7.777939, 0.0], [-0.028987, 1.490772, 17.769768]], "positions": [[1.745919, 1.940156, 14.020498], [3.465205, 3.501461, 14.604822], [1.763277, 5.035972, 15.460819], [1.724448, 2.732205, 16.248912], [3.462675, 4.261541, 16.972036], [6.94039, 1.972263, 17.762579], [1.746657, 2.022102, 0.84992], [3.489914, 3.579821, 1.397108], [3.485297, 1.220768, 2.473119], [1.742965, 2.029978, 4.106747], [1.742317, 7.481498, 3.5526], [6.947217, 8.366851, 12.920633], [1.761892, 2.032079, 11.82522], [3.474734, 3.585801, 11.219634], [3.476164, 1.278711, 10.362628], [1.731723, 2.808734, 9.581425], [1.742693, 8.253818, 8.816028], [3.477935, 2.024054, 8.053646], [1.734946, 3.583124, 7.267115], [1.739623, 1.251015, 6.487217], [3.479803, 2.791315, 5.760113], [3.480478, 0.492603, 4.942256], [3.464149, 5.844095, 14.021861], [5.204212, 7.39627, 14.582155], [3.464088, 8.926574, 15.427324], [3.463369, 6.629712, 16.256136], [5.198997, 8.164724, 16.945928], [1.729507, 5.865347, 17.781703], [3.489436, 5.913648, 0.860345], [5.228439, 7.475928, 1.382974], [5.221991, 5.107964, 2.482881], [3.481473, 5.918788, 4.112394], [3.480743, 3.596079, 3.563766], [1.792682, 4.28466, 12.953853], [3.475356, 5.903298, 11.830247], [5.135009, 7.527381, 11.187473], [5.177752, 5.103416, 10.371422], [3.476932, 6.704944, 9.570033], [3.477394, 4.343729, 8.80707], [5.212401, 5.910105, 8.056756], [3.478416, 7.474219, 7.260719], [3.479014, 5.136748, 6.48913], [5.217954, 6.679901, 5.755183], [5.223187, 4.379224, 4.947854], [5.183875, 1.940443, 14.02056], [6.943949, 3.465852, 14.577845], [5.163694, 5.035809, 15.461244], [5.202381, 2.732041, 16.249084], [6.940886, 4.277417, 16.930291], [3.462139, 1.96775, 17.76621], [5.232527, 2.022133, 0.850483], [6.968718, 3.581378, 1.380298], [6.964073, 1.219406, 2.473909], [5.21996, 2.029935, 4.10668], [5.218932, 7.481564, 3.552691], [3.469597, 8.229697, 12.926714], [5.187342, 2.032847, 11.825432], [6.952818, 3.529326, 11.22553], [6.95408, 1.227783, 10.401767], [5.221453, 2.808723, 9.581377], [5.211911, 8.253478, 8.816092], [6.956142, 2.016953, 8.067602], [5.222201, 3.583333, 7.267217], [5.218648, 1.250757, 6.487382], [6.957745, 2.791845, 5.759858], [6.95887, 0.493438, 4.938784], [6.941802, 5.777157, 14.183487], [1.725127, 7.396194, 14.582733], [6.942422, 8.926166, 15.419941], [6.94146, 6.64666, 16.309149], [1.726676, 8.164694, 16.945888], [5.194528, 5.865623, 17.782323], [6.96814, 5.917668, 0.880786], [1.751712, 7.476119, 1.38283], [1.748904, 5.107233, 2.482987], [6.959768, 5.917777, 4.10986], [6.959101, 3.591312, 3.552671], [5.147084, 4.286592, 12.95614], [6.953932, 5.969675, 11.900741], [1.814911, 7.527071, 11.185499], [1.774495, 5.103515, 10.370871], [6.954853, 6.720158, 9.531934], [6.955629, 4.353182, 8.830298], [1.743194, 5.910108, 8.056813], [6.957093, 7.479552, 7.247412], [6.957628, 5.140377, 6.497296], [1.741209, 6.679903, 5.755028], [1.737835, 4.379076, 4.947844]]}, "relaxed_by_dft_angstrom": {"symbols": ["Ni", "Ni", "Ni", "Ni", "Ni", "Ni", "Ni", "Ni", "Ni", "Ni", "Ni", "Ni", "Ni", "Ni", "Ni", "Ni", "Ni", "Ni", "Ni", "Ni", "Ni", "Ni", "Ni", "Ni", "Ni", "Ni", "Ni", "Ni", "Ni", "Ni", "Ni", "Ni", "Ni", "Ni", "Ni", "Ni", "Ni", "Ni", "Ni", "Ni", "Ni", "Ni", "Ni", "Ni", "Ni", "Ni", "Ni", "Ni", "Ni", "Ni", "Ni", "Ni", "Ni", "Ni", "Ni", "Ni", "Ni", "Ni", "Ni", "Ni", "Ni", "Ni", "Ni", "Ni", "Ni", "Ni", "Ni", "Ni", "Ni", "Ni", "Ni", "Ni", "Ni", "Ni", "Ni", "Ni", "Ni", "Ni", "Sb", "Ni", "Ni", "Ni", "Ni", "Ni", "Ni", "Ni", "Ni", "Ni"], "cell": [[6.9568, 0.0, 0.0], [0.0, 7.777939, 0.0], [-0.028987, 1.490772, 17.769768]], "positions": [[1.74322, 1.942429, 14.024399], [3.465505, 3.503503, 14.599082], [1.762614, 5.039436, 15.461219], [1.723321, 2.738001, 16.252624], [3.462392, 4.264535, 16.968972], [6.940219, 1.974897, 17.765808], [1.747242, 2.024268, 0.853654], [3.490091, 3.580754, 1.395556], [3.485633, 1.220871, 2.472754], [1.743748, 2.033111, 4.103625], [1.742345, 7.485108, 3.552888], [6.947291, 8.353246, 12.92861], [1.755843, 2.022288, 11.826945], [3.474265, 3.573202, 11.228542], [3.47584, 1.271829, 10.371559], [1.734235, 2.804119, 9.581815], [1.745326, 8.253603, 8.813674], [3.477743, 2.02359, 8.056249], [1.735873, 3.5854, 7.269007], [1.739099, 1.253294, 6.485834], [3.479639, 2.793465, 5.759704], [3.4806, 0.496101, 4.94128], [3.465056, 5.850193, 14.021505], [5.202498, 7.39552, 14.586077], [3.46389, 8.932861, 15.42934], [3.462875, 6.632303, 16.256203], [5.198898, 8.167872, 16.945935], [1.727815, 5.867279, 17.783744], [3.489571, 5.915451, 0.858727], [5.228089, 7.474467, 1.383907], [5.222474, 5.10719, 2.481579], [3.481605, 5.922149, 4.110697], [3.481197, 3.598388, 3.56253], [1.79899, 4.277083, 12.955177], [3.474749, 5.892042, 11.827018], [5.130665, 7.518911, 11.182646], [5.17388, 5.096715, 10.366429], [3.476767, 6.705522, 9.567226], [3.477245, 4.342511, 8.808952], [5.210311, 5.911815, 8.052956], [3.478629, 7.476883, 7.257737], [3.479162, 5.139169, 6.489254], [5.218116, 6.682496, 5.753577], [5.222413, 4.382189, 4.947377], [5.186748, 1.941893, 14.024302], [6.943308, 3.466114, 14.590685], [5.164921, 5.039599, 15.462429], [5.203018, 2.737922, 16.252668], [6.941137, 4.280764, 16.936053], [3.461754, 1.971269, 17.767837], [5.231912, 2.024305, 0.853526], [6.968557, 3.582023, 1.384693], [6.963986, 1.219344, 2.474418], [5.219517, 2.03312, 4.103721], [5.220037, 7.485088, 3.55296], [3.469517, 8.230444, 12.928611], [5.193599, 2.023352, 11.826925], [6.953144, 3.510462, 11.214927], [6.953776, 1.221727, 10.396443], [5.218734, 2.804413, 9.581831], [5.209086, 8.253517, 8.814122], [6.956057, 2.01742, 8.065978], [5.221166, 3.585394, 7.268898], [5.219233, 1.253284, 6.485978], [6.958102, 2.795431, 5.759721], [6.959007, 0.497297, 4.937425], [6.941742, 5.784903, 14.184443], [1.727131, 7.395236, 14.585568], [6.942535, 8.928248, 15.421071], [6.941249, 6.649507, 16.308947], [1.726201, 8.167787, 16.945821], [5.195522, 5.867412, 17.784013], [6.967836, 5.920096, 0.879188], [1.752206, 7.474341, 1.383842], [1.748664, 5.107128, 2.481464], [6.960038, 5.920751, 4.107211], [6.959585, 3.59441, 3.555165], [5.140402, 4.278689, 12.956848], [6.95461, 5.960633, 11.892198], [1.819003, 7.518989, 11.180526], [1.777832, 5.096663, 10.365218], [6.955097, 6.721485, 9.52426], [6.955465, 4.354199, 8.831545], [1.745263, 5.911884, 8.052663], [6.956985, 7.481083, 7.248009], [6.95752, 5.141978, 6.496469], [1.741302, 6.682513, 5.753485], [1.738729, 4.38217, 4.947367]]}}, {"cell": "clean Σ9(221) tilt boundary", "dft_version": "0.2.0", "k_mesh": [5, 5, 2], "energy_eV": -561138.5082560682, "stress_GPa": [[1.4584, -0.0, 0.0], [-0.0, -0.1694, -0.0], [0.0, -0.0, -0.5328]], "total_site_moment_bohr_magnetons": 76.3, "start_made_by": "relaxation in the learned potential PET-OMat", "start_angstrom": {"symbols": ["Ni", "Ni", "Ni", "Ni", "Ni", "Ni", "Ni", "Ni", "Ni", "Ni", "Ni", "Ni", "Ni", "Ni", "Ni", "Ni", "Ni", "Ni", "Ni", "Ni", "Ni", "Ni", "Ni", "Ni", "Ni", "Ni", "Ni", "Ni", "Ni", "Ni", "Ni", "Ni", "Ni", "Ni", "Ni", "Ni", "Ni", "Ni", "Ni", "Ni", "Ni", "Ni", "Ni", "Ni", "Ni", "Ni", "Ni", "Ni", "Ni", "Ni", "Ni", "Ni", "Ni", "Ni", "Ni", "Ni", "Ni", "Ni", "Ni", "Ni", "Ni", "Ni", "Ni", "Ni", "Ni", "Ni", "Ni", "Ni", "Ni", "Ni", "Ni", "Ni", "Ni", "Ni", "Ni", "Ni", "Ni", "Ni", "Ni", "Ni", "Ni", "Ni", "Ni", "Ni", "Ni", "Ni", "Ni", "Ni", "Ni", "Ni", "Ni", "Ni", "Ni", "Ni", "Ni", "Ni"], "cell": [[7.378801, -0.0, -0.0], [0.0, 7.378801, -0.0], [0.0, 0.0, 19.057389]], "positions": [[3.07473, 4.954453, 14.376013], [4.304531, 1.265053, 15.427289], [3.07473, 3.251976, 15.909833], [4.304531, 5.379614, 16.408877], [3.07473, 7.372618, 17.054974], [4.304531, 2.057032, 17.678856], [3.07473, 4.133414, 18.191449], [4.304531, 6.157367, 18.790021], [0.61513, 0.814702, 0.331964], [1.84493, 2.904012, 0.885254], [0.61513, 4.940148, 1.484586], [1.84493, 6.964101, 2.083158], [0.61513, 1.661682, 2.595752], [1.84493, 3.724896, 3.219634], [0.61513, 5.717901, 3.86573], [1.84493, 0.466738, 4.364774], [1.84493, 6.941376, 13.893469], [3.07473, 1.690213, 13.394425], [1.84493, 3.683218, 12.748328], [3.07473, 5.746432, 12.124446], [1.84493, 0.444014, 11.611853], [3.07473, 2.467966, 11.013281], [1.84493, 4.504102, 10.413949], [3.07473, 6.593412, 9.860659], [1.84493, 1.250748, 9.261327], [3.07473, 3.2747, 8.662755], [1.84493, 5.351082, 8.150161], [3.07473, 0.035496, 7.526279], [1.84493, 2.0285, 6.880183], [3.07473, 4.156139, 6.381139], [1.84493, 6.143061, 5.898594], [3.07473, 2.453661, 4.847318], [5.534331, 4.954453, 14.376013], [6.764131, 1.265053, 15.427289], [5.534331, 3.251976, 15.909833], [6.764131, 5.379614, 16.408877], [5.534331, 7.372618, 17.054974], [6.764131, 2.057032, 17.678856], [5.534331, 4.133414, 18.191449], [6.764131, 6.157367, 18.790021], [3.07473, 0.814702, 0.331964], [4.304531, 2.904012, 0.885254], [3.07473, 4.940148, 1.484586], [4.304531, 6.964101, 2.083158], [3.07473, 1.661682, 2.595752], [4.304531, 3.724896, 3.219634], [3.07473, 5.717901, 3.86573], [4.304531, 0.466738, 4.364774], [4.304531, 6.941376, 13.893469], [5.534331, 1.690213, 13.394425], [4.304531, 3.683218, 12.748328], [5.534331, 5.746432, 12.124446], [4.304531, 0.444014, 11.611853], [5.534331, 2.467966, 11.013281], [4.304531, 4.504102, 10.413949], [5.534331, 6.593412, 9.860659], [4.304531, 1.250748, 9.261327], [5.534331, 3.2747, 8.662755], [4.304531, 5.351082, 8.150161], [5.534331, 0.035496, 7.526279], [4.304531, 2.0285, 6.880183], [5.534331, 4.156139, 6.381139], [4.304531, 6.143061, 5.898594], [5.534331, 2.453661, 4.847318], [0.61513, 4.954453, 14.376013], [1.84493, 1.265053, 15.427289], [0.61513, 3.251976, 15.909833], [1.84493, 5.379614, 16.408877], [0.61513, 7.372618, 17.054974], [1.84493, 2.057032, 17.678856], [0.61513, 4.133414, 18.191449], [1.84493, 6.157367, 18.790021], [5.534331, 0.814702, 0.331964], [6.764131, 2.904012, 0.885254], [5.534331, 4.940148, 1.484586], [6.764131, 6.964101, 2.083158], [5.534331, 1.661682, 2.595752], [6.764131, 3.724896, 3.219634], [5.534331, 5.717901, 3.86573], [6.764131, 0.466738, 4.364774], [6.764131, 6.941376, 13.893469], [0.61513, 1.690213, 13.394425], [6.764131, 3.683218, 12.748328], [0.61513, 5.746432, 12.124446], [6.764131, 0.444014, 11.611853], [0.61513, 2.467966, 11.013281], [6.764131, 4.504102, 10.413949], [0.61513, 6.593412, 9.860659], [6.764131, 1.250748, 9.261327], [0.61513, 3.2747, 8.662755], [6.764131, 5.351082, 8.150161], [0.61513, 0.035496, 7.526279], [6.764131, 2.0285, 6.880183], [0.61513, 4.156139, 6.381139], [6.764131, 6.143061, 5.898594], [0.61513, 2.453661, 4.847318]]}, "relaxed_by_dft_angstrom": {"symbols": ["Ni", "Ni", "Ni", "Ni", "Ni", "Ni", "Ni", "Ni", "Ni", "Ni", "Ni", "Ni", "Ni", "Ni", "Ni", "Ni", "Ni", "Ni", "Ni", "Ni", "Ni", "Ni", "Ni", "Ni", "Ni", "Ni", "Ni", "Ni", "Ni", "Ni", "Ni", "Ni", "Ni", "Ni", "Ni", "Ni", "Ni", "Ni", "Ni", "Ni", "Ni", "Ni", "Ni", "Ni", "Ni", "Ni", "Ni", "Ni", "Ni", "Ni", "Ni", "Ni", "Ni", "Ni", "Ni", "Ni", "Ni", "Ni", "Ni", "Ni", "Ni", "Ni", "Ni", "Ni", "Ni", "Ni", "Ni", "Ni", "Ni", "Ni", "Ni", "Ni", "Ni", "Ni", "Ni", "Ni", "Ni", "Ni", "Ni", "Ni", "Ni", "Ni", "Ni", "Ni", "Ni", "Ni", "Ni", "Ni", "Ni", "Ni", "Ni", "Ni", "Ni", "Ni", "Ni", "Ni"], "cell": [[7.378801, 0.0, 0.0], [0.0, 7.378801, 0.0], [0.0, 0.0, 19.057389]], "positions": [[3.07473, 4.957067, 14.374823], [4.304531, 1.267666, 15.428479], [3.07473, 3.258985, 15.918489], [4.304531, 5.375549, 16.419784], [3.07473, 7.376169, 17.06123], [4.304531, 2.056796, 17.678115], [3.07473, 4.130511, 18.196071], [4.304531, 6.160526, 18.795124], [0.61513, 0.817953, 0.330651], [1.84493, 2.90076, 0.886568], [0.61513, 4.936989, 1.479484], [1.84493, 6.967003, 2.078536], [0.61513, 1.661918, 2.596492], [1.84493, 3.721346, 3.213377], [0.61513, 5.721965, 3.854824], [1.84493, 0.459728, 4.356119], [1.84493, 6.948386, 13.884813], [3.07473, 1.686149, 13.383518], [1.84493, 3.686769, 12.742072], [3.07473, 5.746197, 12.125187], [1.84493, 0.441111, 11.607231], [3.07473, 2.471125, 11.008178], [1.84493, 4.507354, 10.415262], [3.07473, 6.590161, 9.859345], [1.84493, 1.247589, 9.266429], [3.07473, 3.277603, 8.667377], [1.84493, 5.351318, 8.149421], [3.07473, 0.031945, 7.532536], [1.84493, 2.032565, 6.891089], [3.07473, 4.149129, 6.389794], [1.84493, 6.140448, 5.899784], [3.07473, 2.451047, 4.846129], [5.534331, 4.957067, 14.374823], [6.764131, 1.267666, 15.428479], [5.534331, 3.258985, 15.918489], [6.764131, 5.375549, 16.419784], [5.534331, 7.376169, 17.06123], [6.764131, 2.056796, 17.678115], [5.534331, 4.130511, 18.196071], [6.764131, 6.160526, 18.795124], [3.07473, 0.817953, 0.330651], [4.304531, 2.90076, 0.886568], [3.07473, 4.936989, 1.479484], [4.304531, 6.967003, 2.078536], [3.07473, 1.661918, 2.596492], [4.304531, 3.721346, 3.213377], [3.07473, 5.721965, 3.854824], [4.304531, 0.459728, 4.356119], [4.304531, 6.948386, 13.884813], [5.534331, 1.686149, 13.383518], [4.304531, 3.686769, 12.742072], [5.534331, 5.746197, 12.125187], [4.304531, 0.441111, 11.607231], [5.534331, 2.471125, 11.008178], [4.304531, 4.507354, 10.415262], [5.534331, 6.590161, 9.859345], [4.304531, 1.247589, 9.266429], [5.534331, 3.277603, 8.667377], [4.304531, 5.351318, 8.149421], [5.534331, 0.031945, 7.532536], [4.304531, 2.032565, 6.891089], [5.534331, 4.149129, 6.389794], [4.304531, 6.140448, 5.899784], [5.534331, 2.451047, 4.846129], [0.61513, 4.957067, 14.374823], [1.84493, 1.267666, 15.428479], [0.61513, 3.258985, 15.918489], [1.84493, 5.375549, 16.419784], [0.61513, 7.376169, 17.06123], [1.84493, 2.056796, 17.678115], [0.61513, 4.130511, 18.196071], [1.84493, 6.160526, 18.795124], [5.534331, 0.817953, 0.330651], [6.764131, 2.90076, 0.886568], [5.534331, 4.936989, 1.479484], [6.764131, 6.967003, 2.078536], [5.534331, 1.661918, 2.596492], [6.764131, 3.721346, 3.213377], [5.534331, 5.721965, 3.854824], [6.764131, 0.459728, 4.356119], [6.764131, 6.948386, 13.884813], [0.61513, 1.686149, 13.383518], [6.764131, 3.686769, 12.742072], [0.61513, 5.746197, 12.125187], [6.764131, 0.441111, 11.607231], [0.61513, 2.471125, 11.008178], [6.764131, 4.507354, 10.415262], [0.61513, 6.590161, 9.859345], [6.764131, 1.247589, 9.266429], [0.61513, 3.277603, 8.667377], [6.764131, 5.351318, 8.149421], [0.61513, 0.031945, 7.532536], [6.764131, 2.032565, 6.891089], [0.61513, 4.149129, 6.389794], [6.764131, 6.140448, 5.899784], [0.61513, 2.451047, 4.846129]]}}, {"cell": "Σ9(221) tilt boundary with one Sb", "site": "in place of one Ni, 0.2 Å from site 2, with like sites only 2.46 Å apart, 11 neighbours at 2.37–2.80 Å and the next at 3.29", "energy_from_the_grain_eV": -0.541, "dft_version": "0.2.0", "k_mesh": [5, 5, 2], "energy_eV": -561792.5832917457, "stress_GPa": [[-0.0945, -0.0, -0.0], [-0.0, -1.6956, 0.1681], [-0.0, 0.1681, -2.3616]], "total_site_moment_bohr_magnetons": 73.8, "start_made_by": "relaxation in the learned potential PET-OMat", "start_angstrom": {"symbols": ["Ni", "Ni", "Ni", "Ni", "Ni", "Ni", "Ni", "Ni", "Ni", "Ni", "Ni", "Ni", "Ni", "Ni", "Ni", "Ni", "Ni", "Ni", "Ni", "Ni", "Ni", "Ni", "Ni", "Ni", "Ni", "Ni", "Ni", "Ni", "Ni", "Ni", "Ni", "Ni", "Ni", "Ni", "Ni", "Ni", "Ni", "Ni", "Ni", "Ni", "Ni", "Ni", "Ni", "Ni", "Ni", "Ni", "Ni", "Ni", "Ni", "Ni", "Ni", "Ni", "Ni", "Ni", "Ni", "Ni", "Ni", "Ni", "Ni", "Ni", "Ni", "Ni", "Ni", "Ni", "Ni", "Ni", "Sb", "Ni", "Ni", "Ni", "Ni", "Ni", "Ni", "Ni", "Ni", "Ni", "Ni", "Ni", "Ni", "Ni", "Ni", "Ni", "Ni", "Ni", "Ni", "Ni", "Ni", "Ni", "Ni", "Ni", "Ni", "Ni", "Ni", "Ni", "Ni", "Ni"], "cell": [[7.378801, 0.0, 0.0], [0.0, 7.378801, 0.0], [0.0, 0.0, 19.057389]], "positions": [[3.082681, 4.991417, 14.371175], [4.305475, 1.208481, 15.467771], [3.119732, 3.241484, 15.913058], [4.305475, 5.372513, 16.439701], [3.096414, 7.362725, 17.151212], [4.305475, 2.04782, 17.712218], [3.077928, 4.12452, 18.212048], [4.305475, 6.133269, 18.849198], [0.616074, 0.81227, 0.371823], [1.8451, 2.900235, 0.911006], [0.616074, 4.930367, 1.523271], [1.845546, 6.96044, 2.112539], [0.616074, 1.661396, 2.617882], [1.846032, 3.714103, 3.242702], [0.616074, 5.713247, 3.878765], [1.846013, 0.459948, 4.37187], [1.862199, 6.976061, 13.761552], [3.082393, 1.720546, 13.400261], [1.846777, 3.717138, 12.725363], [3.081701, 5.756604, 12.092974], [1.849991, 0.475527, 11.562726], [3.076442, 2.498068, 11.004939], [1.848064, 4.5239, 10.390686], [3.077939, 6.610012, 9.842066], [1.84665, 1.273478, 9.253053], [3.076828, 3.295503, 8.658047], [1.847045, 5.36575, 8.137541], [3.076258, 0.05082, 7.527212], [1.846357, 2.050972, 6.896339], [3.076473, 4.160267, 6.37949], [1.846671, 6.149828, 5.907312], [3.076757, 2.442634, 4.863391], [5.528269, 4.991417, 14.371175], [6.712077, 1.090711, 15.450034], [5.491217, 3.241484, 15.913058], [6.741735, 5.429083, 16.432208], [5.514535, 7.362725, 17.151212], [6.74609, 2.032217, 17.72454], [5.533021, 4.12452, 18.212048], [6.763399, 6.14517, 18.845227], [3.081101, 0.805454, 0.382426], [4.305475, 2.897875, 0.909737], [3.073289, 4.923985, 1.513636], [4.305475, 6.95615, 2.11515], [3.075829, 1.662066, 2.620671], [4.305475, 3.715106, 3.24029], [3.07602, 5.712898, 3.87818], [4.305475, 0.458812, 4.373201], [4.305475, 6.974123, 13.850051], [5.528556, 1.720546, 13.400261], [4.305475, 3.711847, 12.738982], [5.529248, 5.756604, 12.092974], [4.305475, 0.468272, 11.598544], [5.534507, 2.498068, 11.004939], [4.305475, 4.521223, 10.398751], [5.53301, 6.610012, 9.842066], [4.305475, 1.269993, 9.265678], [5.534121, 3.295503, 8.658047], [4.305475, 5.36519, 8.14247], [5.534691, 0.05082, 7.527212], [4.305475, 2.048427, 6.900126], [5.534476, 4.160267, 6.37949], [4.305475, 6.149667, 5.909819], [5.534192, 2.442634, 4.863391], [0.616074, 5.088967, 14.32527], [1.898872, 1.090711, 15.450034], [0.616074, 3.193291, 15.752955], [1.869214, 5.429083, 16.432208], [0.616074, 7.362203, 17.142881], [1.864859, 2.032217, 17.72454], [0.616074, 4.136423, 18.222551], [1.84755, 6.14517, 18.845227], [5.529848, 0.805454, 0.382426], [6.765849, 2.900235, 0.911006], [5.537661, 4.923985, 1.513636], [6.765404, 6.96044, 2.112539], [5.53512, 1.662066, 2.620671], [6.764917, 3.714103, 3.242702], [5.53493, 5.712898, 3.87818], [6.764936, 0.459948, 4.37187], [6.74875, 6.976061, 13.761552], [0.616074, 1.683046, 13.3685], [6.764172, 3.717138, 12.725363], [0.616074, 5.767834, 12.056299], [6.760959, 0.475527, 11.562726], [0.616074, 2.500735, 10.997283], [6.762886, 4.5239, 10.390686], [0.616074, 6.614572, 9.824366], [6.764299, 1.273478, 9.253053], [0.616074, 3.297951, 8.65548], [6.763904, 5.36575, 8.137541], [0.616074, 0.053035, 7.51922], [6.764592, 2.050972, 6.896339], [0.616074, 4.160853, 6.376404], [6.764278, 6.149828, 5.907312], [0.616074, 2.441457, 4.862161]]}, "relaxed_by_dft_angstrom": {"symbols": ["Ni", "Ni", "Ni", "Ni", "Ni", "Ni", "Ni", "Ni", "Ni", "Ni", "Ni", "Ni", "Ni", "Ni", "Ni", "Ni", "Ni", "Ni", "Ni", "Ni", "Ni", "Ni", "Ni", "Ni", "Ni", "Ni", "Ni", "Ni", "Ni", "Ni", "Ni", "Ni", "Ni", "Ni", "Ni", "Ni", "Ni", "Ni", "Ni", "Ni", "Ni", "Ni", "Ni", "Ni", "Ni", "Ni", "Ni", "Ni", "Ni", "Ni", "Ni", "Ni", "Ni", "Ni", "Ni", "Ni", "Ni", "Ni", "Ni", "Ni", "Ni", "Ni", "Ni", "Ni", "Ni", "Ni", "Sb", "Ni", "Ni", "Ni", "Ni", "Ni", "Ni", "Ni", "Ni", "Ni", "Ni", "Ni", "Ni", "Ni", "Ni", "Ni", "Ni", "Ni", "Ni", "Ni", "Ni", "Ni", "Ni", "Ni", "Ni", "Ni", "Ni", "Ni", "Ni", "Ni"], "cell": [[7.378801, 0.0, 0.0], [0.0, 7.378801, 0.0], [0.0, 0.0, 19.057389]], "positions": [[3.08298, 4.987894, 14.372012], [4.305475, 1.214129, 15.467868], [3.130524, 3.244182, 15.929344], [4.305475, 5.373272, 16.440873], [3.09696, 7.359675, 17.145393], [4.305475, 2.039896, 17.718004], [3.079333, 4.124896, 18.220414], [4.305475, 6.136575, 18.84783], [0.616074, 0.809528, 0.368044], [1.843595, 2.896777, 0.912554], [0.616074, 4.931446, 1.521644], [1.845058, 6.95947, 2.112085], [0.616074, 1.656966, 2.617357], [1.84595, 3.711935, 3.241396], [0.616074, 5.710652, 3.876286], [1.845756, 0.459878, 4.373283], [1.861706, 6.979977, 13.771648], [3.083245, 1.72034, 13.396112], [1.847037, 3.719628, 12.720723], [3.081372, 5.759832, 12.095275], [1.851052, 0.474895, 11.566517], [3.075518, 2.498059, 11.003926], [1.847622, 4.526369, 10.391437], [3.078137, 6.612183, 9.841503], [1.846833, 1.272979, 9.251647], [3.076632, 3.296451, 8.657599], [1.847166, 5.367887, 8.138287], [3.076114, 0.051698, 7.525217], [1.84623, 2.053476, 6.89595], [3.076189, 4.161686, 6.379162], [1.846687, 6.149463, 5.905935], [3.076231, 2.442319, 4.863401], [5.527969, 4.987894, 14.372012], [6.706194, 1.08874, 15.450509], [5.480425, 3.244182, 15.929344], [6.73951, 5.427048, 16.434265], [5.513989, 7.359675, 17.145393], [6.748258, 2.033757, 17.726243], [5.531617, 4.124896, 18.220414], [6.763015, 6.14661, 18.84206], [3.080302, 0.803231, 0.380476], [4.305475, 2.893935, 0.912288], [3.072842, 4.923591, 1.514202], [4.305475, 6.955316, 2.11459], [3.075117, 1.658732, 2.621], [4.305475, 3.713242, 3.239572], [3.076356, 5.710996, 3.878382], [4.305475, 0.458998, 4.375459], [4.305475, 6.971802, 13.855273], [5.527705, 1.72034, 13.396112], [4.305475, 3.714019, 12.735281], [5.529577, 5.759832, 12.095275], [4.305475, 0.468916, 11.596555], [5.535431, 2.498059, 11.003926], [4.305475, 4.523163, 10.398643], [5.532813, 6.612183, 9.841503], [4.305475, 1.27015, 9.262446], [5.534318, 3.296451, 8.657599], [4.305475, 5.365793, 8.142112], [5.534835, 0.051698, 7.525217], [4.305475, 2.050477, 6.899205], [5.53476, 4.161686, 6.379162], [4.305475, 6.149532, 5.908922], [5.534718, 2.442319, 4.863401], [0.616074, 5.094672, 14.318502], [1.904755, 1.08874, 15.450509], [0.616074, 3.185293, 15.726746], [1.871439, 5.427048, 16.434265], [0.616074, 7.357154, 17.131067], [1.862692, 2.033757, 17.726243], [0.616074, 4.139014, 18.226907], [1.847935, 6.14661, 18.84206], [5.530647, 0.803231, 0.380476], [6.767354, 2.896777, 0.912554], [5.538107, 4.923591, 1.514202], [6.765892, 6.95947, 2.112085], [5.535833, 1.658732, 2.621], [6.764999, 3.711935, 3.241396], [5.534593, 5.710996, 3.878382], [6.765194, 0.459878, 4.373283], [6.749243, 6.979977, 13.771648], [0.616074, 1.684852, 13.367346], [6.763912, 3.719628, 12.720723], [0.616074, 5.772388, 12.057915], [6.759898, 0.474895, 11.566517], [0.616074, 2.49853, 10.997115], [6.763327, 4.526369, 10.391437], [0.616074, 6.616624, 9.825759], [6.764116, 1.272979, 9.251647], [0.616074, 3.298555, 8.656226], [6.763784, 5.367887, 8.138287], [0.616074, 0.054454, 7.517455], [6.764719, 2.053476, 6.89595], [0.616074, 4.162462, 6.377165], [6.764262, 6.149463, 5.905935], [0.616074, 2.44243, 4.861399]]}}, {"cell": "Σ9(221) tilt boundary with one Sb", "site": "in place of one Ni, 0.0 Å from site 1, with like sites only 2.46 Å apart, 10 neighbours at 2.42–2.54 Å and the next at 3.37", "energy_from_the_grain_eV": -0.503, "dft_version": "0.2.0", "k_mesh": [5, 5, 2], "energy_eV": -561792.5082996313, "stress_GPa": [[-0.3387, -0.0, -0.0], [-0.0, -1.7415, -0.4605], [-0.0, -0.4605, -3.1078]], "total_site_moment_bohr_magnetons": 73.66, "start_made_by": "relaxation in the learned potential PET-OMat", "start_angstrom": {"symbols": ["Ni", "Ni", "Ni", "Ni", "Ni", "Ni", "Ni", "Ni", "Ni", "Ni", "Ni", "Ni", "Ni", "Ni", "Ni", "Ni", "Ni", "Ni", "Ni", "Ni", "Ni", "Ni", "Ni", "Ni", "Ni", "Ni", "Ni", "Ni", "Ni", "Ni", "Ni", "Ni", "Ni", "Ni", "Ni", "Ni", "Ni", "Ni", "Ni", "Ni", "Ni", "Ni", "Ni", "Ni", "Ni", "Ni", "Ni", "Ni", "Ni", "Ni", "Ni", "Ni", "Ni", "Ni", "Ni", "Ni", "Ni", "Ni", "Ni", "Ni", "Ni", "Ni", "Ni", "Sb", "Ni", "Ni", "Ni", "Ni", "Ni", "Ni", "Ni", "Ni", "Ni", "Ni", "Ni", "Ni", "Ni", "Ni", "Ni", "Ni", "Ni", "Ni", "Ni", "Ni", "Ni", "Ni", "Ni", "Ni", "Ni", "Ni", "Ni", "Ni", "Ni", "Ni", "Ni", "Ni"], "cell": [[7.378801, 0.0, 0.0], [0.0, 7.378801, 0.0], [0.0, 0.0, 19.057389]], "positions": [[3.074105, 4.983692, 14.386444], [4.30352, 1.270449, 15.427684], [3.074347, 3.256738, 15.894612], [4.304587, 5.361047, 16.417659], [3.075276, 7.36301, 17.041835], [4.303736, 2.043122, 17.652836], [3.073433, 4.111535, 18.171579], [4.304788, 6.137516, 18.763377], [0.615363, 0.794394, 0.307326], [1.845874, 2.879335, 0.857655], [0.6261, 4.919363, 1.435829], [1.845874, 6.932243, 2.064399], [0.625491, 1.636447, 2.56188], [1.845874, 3.693124, 3.174064], [0.624615, 5.664792, 3.86731], [1.845874, 0.419623, 4.313162], [1.845874, 6.967835, 13.896052], [3.074777, 1.712202, 13.402454], [1.845874, 3.711734, 12.766688], [3.074686, 5.774647, 12.149357], [1.845874, 0.471609, 11.632213], [3.074606, 2.50056, 11.040079], [1.845874, 4.543186, 10.45115], [3.070608, 6.623668, 9.893656], [1.845874, 1.28121, 9.296182], [3.069815, 3.325401, 8.71976], [1.845874, 5.383713, 8.175484], [3.071302, 0.054714, 7.563914], [1.845874, 2.070952, 6.942829], [3.06928, 4.173456, 6.410044], [1.845874, 6.170401, 5.91695], [3.025727, 2.430324, 4.85113], [5.535275, 4.98301, 14.387187], [6.76703, 1.270449, 15.427684], [5.535275, 3.254532, 15.891056], [6.765963, 5.361047, 16.417659], [5.535275, 7.35945, 17.031613], [6.766814, 2.043122, 17.652836], [5.535275, 4.108454, 18.169315], [6.765762, 6.137516, 18.763377], [3.076386, 0.794394, 0.307326], [4.30188, 2.87662, 0.842466], [3.065649, 4.919363, 1.435829], [4.302489, 6.918571, 2.034948], [3.066258, 1.636447, 2.56188], [4.275316, 3.712032, 3.129067], [3.067134, 5.664792, 3.86731], [4.267168, 0.380045, 4.26686], [4.305289, 6.964552, 13.899357], [5.535275, 1.710936, 13.405394], [4.304547, 3.710807, 12.771169], [5.535275, 5.772534, 12.151714], [4.304471, 0.467505, 11.638367], [5.535275, 2.497896, 11.051309], [4.303302, 4.540009, 10.458661], [5.535275, 6.61817, 9.899434], [4.306311, 1.271579, 9.317868], [5.535275, 3.314598, 8.747969], [4.290774, 5.396587, 8.203008], [5.535275, 0.050301, 7.57447], [4.263166, 2.074195, 7.01518], [5.535275, 4.231145, 6.529504], [4.302405, 6.176521, 5.921252], [5.535275, 2.46091, 4.890403], [0.617644, 4.983692, 14.386444], [1.845874, 1.270108, 15.431002], [0.617402, 3.256738, 15.894612], [1.845874, 5.364962, 16.419526], [0.616472, 7.36301, 17.041835], [1.845874, 2.043133, 17.661984], [0.618316, 4.111535, 18.171579], [1.845874, 6.146621, 18.770877], [5.535275, 0.784866, 0.277154], [6.76867, 2.87662, 0.842466], [5.535275, 4.909656, 1.437032], [6.768061, 6.918571, 2.034948], [5.535275, 1.611063, 2.503863], [6.795234, 3.712032, 3.129067], [5.535275, 5.69402, 3.846194], [6.803382, 0.380045, 4.26686], [6.765261, 6.964552, 13.899357], [0.616972, 1.712202, 13.402454], [6.766003, 3.710807, 12.771169], [0.617063, 5.774647, 12.149357], [6.766079, 0.467505, 11.638367], [0.617143, 2.50056, 11.040079], [6.767248, 4.540009, 10.458661], [0.621141, 6.623668, 9.893656], [6.764239, 1.271579, 9.317868], [0.621934, 3.325401, 8.71976], [6.779776, 5.396587, 8.203008], [0.620447, 0.054714, 7.563914], [6.807384, 2.074195, 7.01518], [0.622469, 4.173456, 6.410044], [6.768145, 6.176521, 5.921252], [0.666022, 2.430324, 4.85113]]}, "relaxed_by_dft_angstrom": {"symbols": ["Ni", "Ni", "Ni", "Ni", "Ni", "Ni", "Ni", "Ni", "Ni", "Ni", "Ni", "Ni", "Ni", "Ni", "Ni", "Ni", "Ni", "Ni", "Ni", "Ni", "Ni", "Ni", "Ni", "Ni", "Ni", "Ni", "Ni", "Ni", "Ni", "Ni", "Ni", "Ni", "Ni", "Ni", "Ni", "Ni", "Ni", "Ni", "Ni", "Ni", "Ni", "Ni", "Ni", "Ni", "Ni", "Ni", "Ni", "Ni", "Ni", "Ni", "Ni", "Ni", "Ni", "Ni", "Ni", "Ni", "Ni", "Ni", "Ni", "Ni", "Ni", "Ni", "Ni", "Sb", "Ni", "Ni", "Ni", "Ni", "Ni", "Ni", "Ni", "Ni", "Ni", "Ni", "Ni", "Ni", "Ni", "Ni", "Ni", "Ni", "Ni", "Ni", "Ni", "Ni", "Ni", "Ni", "Ni", "Ni", "Ni", "Ni", "Ni", "Ni", "Ni", "Ni", "Ni", "Ni"], "cell": [[7.378801, 0.0, 0.0], [0.0, 7.378801, 0.0], [0.0, 0.0, 19.057389]], "positions": [[3.0747, 4.982937, 14.385851], [4.304348, 1.270176, 15.427105], [3.074272, 3.254001, 15.893093], [4.30401, 5.358581, 16.416744], [3.074733, 7.36163, 17.04036], [4.303932, 2.041101, 17.652431], [3.073649, 4.110499, 18.169816], [4.304697, 6.136918, 18.761408], [0.614511, 0.793523, 0.305277], [1.845874, 2.879207, 0.856283], [0.6244, 4.918283, 1.436637], [1.845874, 6.934348, 2.061871], [0.626811, 1.634537, 2.560965], [1.845874, 3.694518, 3.170002], [0.627116, 5.667594, 3.863708], [1.845874, 0.414468, 4.311656], [1.845874, 6.967155, 13.899628], [3.074845, 1.71466, 13.40443], [1.845874, 3.713997, 12.766003], [3.074887, 5.777832, 12.150452], [1.845874, 0.473741, 11.637765], [3.074234, 2.500958, 11.041684], [1.845874, 4.545989, 10.452435], [3.06997, 6.626838, 9.894292], [1.845874, 1.282377, 9.298342], [3.069251, 3.328161, 8.722786], [1.845874, 5.386893, 8.175895], [3.072734, 0.055516, 7.564309], [1.845874, 2.071757, 6.946257], [3.068197, 4.172989, 6.415378], [1.845874, 6.16995, 5.915908], [3.021146, 2.425868, 4.848779], [5.535275, 4.982734, 14.386921], [6.766202, 1.270176, 15.427105], [5.535275, 3.252995, 15.89298], [6.76654, 5.358581, 16.416744], [5.535275, 7.357906, 17.031466], [6.766618, 2.041101, 17.652431], [5.535275, 4.108631, 18.168651], [6.765853, 6.136918, 18.761408], [3.077238, 0.793523, 0.305277], [4.303533, 2.874464, 0.841012], [3.067349, 4.918283, 1.436637], [4.303852, 6.916104, 2.031183], [3.064937, 1.634537, 2.560965], [4.269623, 3.713704, 3.126102], [3.064632, 5.667594, 3.863708], [4.264722, 0.372407, 4.26713], [4.305217, 6.964601, 13.901853], [5.535275, 1.712117, 13.405675], [4.304635, 3.712457, 12.769677], [5.535275, 5.77514, 12.152126], [4.304191, 0.469282, 11.638353], [5.535275, 2.497687, 11.051612], [4.303562, 4.541206, 10.46098], [5.535275, 6.622931, 9.899845], [4.306681, 1.275454, 9.314213], [5.535275, 3.317165, 8.746823], [4.292106, 5.39797, 8.207721], [5.535275, 0.053118, 7.572908], [4.258362, 2.080173, 7.016607], [5.535275, 4.235782, 6.537634], [4.302151, 6.172259, 5.92152], [5.535275, 2.462639, 4.891498], [0.617048, 4.982937, 14.385851], [1.845874, 1.268998, 15.431153], [0.617477, 3.254001, 15.893093], [1.845874, 5.364284, 16.416139], [0.617016, 7.36163, 17.04036], [1.845874, 2.042063, 17.661078], [0.6181, 4.110499, 18.169816], [1.845874, 6.143949, 18.772022], [5.535275, 0.784388, 0.277775], [6.767016, 2.874464, 0.841012], [5.535275, 4.904741, 1.436174], [6.766698, 6.916104, 2.031183], [5.535275, 1.605398, 2.504469], [6.800927, 3.713704, 3.126102], [5.535275, 5.691094, 3.845065], [6.805828, 0.372407, 4.26713], [6.765333, 6.964601, 13.901853], [0.616904, 1.71466, 13.40443], [6.765914, 3.712457, 12.769677], [0.616862, 5.777832, 12.150452], [6.766359, 0.469282, 11.638353], [0.617515, 2.500958, 11.041684], [6.766988, 4.541206, 10.46098], [0.621779, 6.626838, 9.894292], [6.763869, 1.275454, 9.314213], [0.622498, 3.328161, 8.722786], [6.778444, 5.39797, 8.207721], [0.619015, 0.055516, 7.564309], [6.812188, 2.080173, 7.016607], [0.623552, 4.172989, 6.415378], [6.768399, 6.172259, 5.92152], [0.670603, 2.425868, 4.848779]]}}, {"cell": "Σ9(221) tilt boundary with one Sb", "site": "in place of one Ni, 0.1 Å from site 3, with like sites only 2.46 Å apart, 12 neighbours at 2.49–2.92 Å and the next at 3.24", "energy_from_the_grain_eV": -0.493, "dft_version": "0.2.0", "k_mesh": [5, 5, 2], "energy_eV": -561792.5248310728, "stress_GPa": [[-0.3424, -0.0, -0.0], [-0.0, -1.4787, 0.2528], [-0.0, 0.2528, -2.5809]], "total_site_moment_bohr_magnetons": 73.81, "start_made_by": "relaxation in the learned potential PET-OMat", "start_angstrom": {"symbols": ["Ni", "Ni", "Ni", "Ni", "Ni", "Ni", "Ni", "Ni", "Ni", "Ni", "Ni", "Ni", "Ni", "Ni", "Ni", "Ni", "Ni", "Ni", "Ni", "Ni", "Ni", "Ni", "Ni", "Ni", "Ni", "Ni", "Ni", "Ni", "Sb", "Ni", "Ni", "Ni", "Ni", "Ni", "Ni", "Ni", "Ni", "Ni", "Ni", "Ni", "Ni", "Ni", "Ni", "Ni", "Ni", "Ni", "Ni", "Ni", "Ni", "Ni", "Ni", "Ni", "Ni", "Ni", "Ni", "Ni", "Ni", "Ni", "Ni", "Ni", "Ni", "Ni", "Ni", "Ni", "Ni", "Ni", "Ni", "Ni", "Ni", "Ni", "Ni", "Ni", "Ni", "Ni", "Ni", "Ni", "Ni", "Ni", "Ni", "Ni", "Ni", "Ni", "Ni", "Ni", "Ni", "Ni", "Ni", "Ni", "Ni", "Ni", "Ni", "Ni", "Ni", "Ni", "Ni", "Ni"], "cell": [[7.378801, 0.0, 0.0], [0.0, 7.378801, 0.0], [0.0, 0.0, 19.057389]], "positions": [[3.077003, 4.949281, 14.389655], [4.30683, 1.286581, 15.429523], [3.07663, 3.268809, 15.927364], [4.305827, 5.395751, 16.415975], [3.07558, 7.393166, 17.048312], [4.306549, 2.071165, 17.673916], [3.076454, 4.150546, 18.184721], [4.30499, 6.183425, 18.779666], [0.615251, 0.833393, 0.313062], [1.845874, 2.923804, 0.86402], [0.615609, 4.96394, 1.454494], [1.845874, 6.977209, 2.050014], [0.614912, 1.683708, 2.556745], [1.845874, 3.754274, 3.168142], [0.615778, 5.73694, 3.863412], [1.845874, 0.473844, 4.282314], [1.845874, 6.937029, 13.929177], [3.07673, 1.669812, 13.396356], [1.845874, 3.668835, 12.772646], [3.074944, 5.725392, 12.161484], [1.845874, 0.412539, 11.657968], [3.077952, 2.4548, 11.044761], [1.845874, 4.480259, 10.44847], [3.078028, 6.548591, 9.910561], [1.845874, 1.207435, 9.363038], [3.092359, 3.270413, 8.705499], [1.845874, 5.320299, 8.179167], [3.114752, -0.053301, 7.626975], [1.845874, 1.936235, 6.832761], [3.095495, 4.21849, 6.369318], [1.845874, 6.201466, 5.908955], [3.116898, 2.514212, 4.766807], [5.535275, 4.954957, 14.387213], [6.76372, 1.286581, 15.429523], [5.535275, 3.270295, 15.923561], [6.764723, 5.395751, 16.415975], [5.535275, 7.393774, 17.053], [6.764001, 2.071165, 17.673916], [5.535275, 4.151921, 18.182287], [6.76556, 6.183425, 18.779666], [3.076498, 0.833393, 0.313062], [4.307647, 2.923729, 0.86538], [3.076139, 4.96394, 1.454494], [4.303481, 6.98506, 2.070422], [3.076836, 1.683708, 2.556745], [4.316027, 3.766147, 3.162849], [3.075971, 5.73694, 3.863412], [4.309454, 0.48488, 4.334062], [4.305114, 6.940825, 13.915444], [5.535275, 1.666947, 13.39096], [4.307217, 3.669705, 12.773271], [5.535275, 5.733797, 12.153658], [4.304146, 0.419535, 11.632867], [5.535275, 2.4548, 11.038131], [4.312286, 4.489224, 10.455837], [5.535275, 6.565638, 9.888491], [4.311418, 1.229337, 9.310203], [5.535275, 3.251016, 8.691957], [4.318947, 5.311439, 8.177832], [5.535275, 0.010088, 7.585593], [4.348251, 2.015624, 6.883195], [5.535275, 4.161304, 6.398907], [4.322579, 6.189517, 5.908477], [5.535275, 2.499138, 4.815304], [0.614745, 4.949281, 14.389655], [1.845874, 1.290223, 15.430529], [0.615119, 3.268809, 15.927364], [1.845874, 5.394087, 16.415318], [0.616169, 7.393166, 17.048312], [1.845874, 2.071958, 17.673005], [0.615295, 4.150546, 18.184721], [1.845874, 6.180413, 18.775959], [5.535275, 0.83433, 0.323258], [6.762902, 2.923729, 0.86538], [5.535275, 4.970612, 1.448054], [6.767069, 6.98506, 2.070422], [5.535275, 1.687291, 2.57859], [6.754522, 3.766147, 3.162849], [5.535275, 5.747443, 3.850429], [6.761096, 0.48488, 4.334062], [6.765436, 6.940825, 13.915444], [0.615019, 1.669812, 13.396356], [6.763333, 3.669705, 12.773271], [0.616805, 5.725392, 12.161484], [6.766403, 0.419535, 11.632867], [0.613797, 2.4548, 11.044761], [6.758263, 4.489224, 10.455837], [0.61372, 6.548591, 9.910561], [6.759131, 1.229337, 9.310203], [0.59939, 3.270413, 8.705499], [6.751603, 5.311439, 8.177832], [0.576997, -0.053301, 7.626975], [6.722299, 2.015624, 6.883195], [0.596254, 4.21849, 6.369318], [6.747971, 6.189517, 5.908477], [0.574851, 2.514212, 4.766807]]}, "relaxed_by_dft_angstrom": {"symbols": ["Ni", "Ni", "Ni", "Ni", "Ni", "Ni", "Ni", "Ni", "Ni", "Ni", "Ni", "Ni", "Ni", "Ni", "Ni", "Ni", "Ni", "Ni", "Ni", "Ni", "Ni", "Ni", "Ni", "Ni", "Ni", "Ni", "Ni", "Ni", "Sb", "Ni", "Ni", "Ni", "Ni", "Ni", "Ni", "Ni", "Ni", "Ni", "Ni", "Ni", "Ni", "Ni", "Ni", "Ni", "Ni", "Ni", "Ni", "Ni", "Ni", "Ni", "Ni", "Ni", "Ni", "Ni", "Ni", "Ni", "Ni", "Ni", "Ni", "Ni", "Ni", "Ni", "Ni", "Ni", "Ni", "Ni", "Ni", "Ni", "Ni", "Ni", "Ni", "Ni", "Ni", "Ni", "Ni", "Ni", "Ni", "Ni", "Ni", "Ni", "Ni", "Ni", "Ni", "Ni", "Ni", "Ni", "Ni", "Ni", "Ni", "Ni", "Ni", "Ni", "Ni", "Ni", "Ni", "Ni"], "cell": [[7.378801, 0.0, 0.0], [0.0, 7.378801, 0.0], [0.0, 0.0, 19.057389]], "positions": [[3.077044, 4.950921, 14.390714], [4.307333, 1.286093, 15.430121], [3.076508, 3.267868, 15.92488], [4.305717, 5.394718, 16.416041], [3.075176, 7.392592, 17.047883], [4.306277, 2.07175, 17.673122], [3.076494, 4.150069, 18.184458], [4.305258, 6.18275, 18.779683], [0.615216, 0.8332, 0.312343], [1.845874, 2.923191, 0.863938], [0.616206, 4.962272, 1.457079], [1.845874, 6.978382, 2.05138], [0.615144, 1.684326, 2.558984], [1.845874, 3.749118, 3.169935], [0.618645, 5.735562, 3.862502], [1.845874, 0.477923, 4.282766], [1.845874, 6.937146, 13.923206], [3.076828, 1.671007, 13.396582], [1.845874, 3.671197, 12.773364], [3.0753, 5.727341, 12.161792], [1.845874, 0.414971, 11.655355], [3.077246, 2.455789, 11.044974], [1.845874, 4.482512, 10.451482], [3.07768, 6.549849, 9.911578], [1.845874, 1.209273, 9.358854], [3.091139, 3.275361, 8.709685], [1.845874, 5.3243, 8.185539], [3.122764, -0.057497, 7.626287], [1.845874, 1.926565, 6.822452], [3.09455, 4.221193, 6.3752], [1.845874, 6.199758, 5.912151], [3.1246, 2.517165, 4.76915], [5.535275, 4.95566, 14.387816], [6.763217, 1.286093, 15.430121], [5.535275, 3.270474, 15.921849], [6.764833, 5.394718, 16.416041], [5.535275, 7.393233, 17.052995], [6.764273, 2.07175, 17.673122], [5.535275, 4.151809, 18.181494], [6.765292, 6.18275, 18.779683], [3.076533, 0.8332, 0.312343], [4.307317, 2.923613, 0.864827], [3.075542, 4.962272, 1.457079], [4.303175, 6.984713, 2.067479], [3.076605, 1.684326, 2.558984], [4.318513, 3.763926, 3.164687], [3.073104, 5.735562, 3.862502], [4.312737, 0.48115, 4.327599], [4.304971, 6.941201, 13.915277], [5.535275, 1.670185, 13.393363], [4.306769, 3.672162, 12.772016], [5.535275, 5.735161, 12.153942], [4.303641, 0.421902, 11.635047], [5.535275, 2.455533, 11.037597], [4.312415, 4.491248, 10.456192], [5.535275, 6.568625, 9.887939], [4.312853, 1.229914, 9.309654], [5.535275, 3.256282, 8.693335], [4.32, 5.310395, 8.176227], [5.535275, 0.007982, 7.58475], [4.350046, 2.016173, 6.888122], [5.535275, 4.158486, 6.396577], [4.323279, 6.185409, 5.904739], [5.535275, 2.491071, 4.816914], [0.614704, 4.950921, 14.390714], [1.845874, 1.288088, 15.429928], [0.615241, 3.267868, 15.92488], [1.845874, 5.392607, 16.416197], [0.616572, 7.392592, 17.047883], [1.845874, 2.071281, 17.672795], [0.615254, 4.150069, 18.184458], [1.845874, 6.179371, 18.777755], [5.535275, 0.834231, 0.319649], [6.763233, 2.923613, 0.864827], [5.535275, 4.968224, 1.450131], [6.767374, 6.984713, 2.067479], [5.535275, 1.687113, 2.573835], [6.752036, 3.763926, 3.164687], [5.535275, 5.745513, 3.848638], [6.757813, 0.48115, 4.327599], [6.765578, 6.941201, 13.915277], [0.614921, 1.671007, 13.396582], [6.763781, 3.672162, 12.772016], [0.616449, 5.727341, 12.161792], [6.766908, 0.421902, 11.635047], [0.614503, 2.455789, 11.044974], [6.758135, 4.491248, 10.456192], [0.614068, 6.549849, 9.911578], [6.757697, 1.229914, 9.309654], [0.60061, 3.275361, 8.709685], [6.750549, 5.310395, 8.176227], [0.568985, -0.057497, 7.626287], [6.720504, 2.016173, 6.888122], [0.597199, 4.221193, 6.3752], [6.74727, 6.185409, 5.904739], [0.567149, 2.517165, 4.76915]]}}, {"cell": "clean Σ5(100) twist boundary", "dft_version": "0.2.0", "k_mesh": [4, 4, 2], "energy_eV": -584519.1276178955, "stress_GPa": [[1.8382, 0.0, -0.0], [0.0, 1.8382, -0.0], [-0.0, -0.0, 0.2944]], "total_site_moment_bohr_magnetons": 81.76, "start_made_by": "relaxation in the learned potential PET-OMat", "start_angstrom": {"symbols": ["Ni", "Ni", "Ni", "Ni", "Ni", "Ni", "Ni", "Ni", "Ni", "Ni", "Ni", "Ni", "Ni", "Ni", "Ni", "Ni", "Ni", "Ni", "Ni", "Ni", "Ni", "Ni", "Ni", "Ni", "Ni", "Ni", "Ni", "Ni", "Ni", "Ni", "Ni", "Ni", "Ni", "Ni", "Ni", "Ni", "Ni", "Ni", "Ni", "Ni", "Ni", "Ni", "Ni", "Ni", "Ni", "Ni", "Ni", "Ni", "Ni", "Ni", "Ni", "Ni", "Ni", "Ni", "Ni", "Ni", "Ni", "Ni", "Ni", "Ni", "Ni", "Ni", "Ni", "Ni", "Ni", "Ni", "Ni", "Ni", "Ni", "Ni", "Ni", "Ni", "Ni", "Ni", "Ni", "Ni", "Ni", "Ni", "Ni", "Ni", "Ni", "Ni", "Ni", "Ni", "Ni", "Ni", "Ni", "Ni", "Ni", "Ni", "Ni", "Ni", "Ni", "Ni", "Ni", "Ni", "Ni", "Ni", "Ni", "Ni"], "cell": [[7.378801, -2.4596, 0.0], [2.4596, 7.378801, 0.0], [0.0, 0.0, 17.910358]], "positions": [[7.440753, 2.481685, 14.490384], [2.401467, 2.464454, 14.490384], [2.470125, 4.872627, 14.490384], [4.92111, 2.47307, 14.270208], [7.372094, 0.073512, 14.490384], [8.627154, 3.716359, 16.165516], [3.704799, 3.686226, 16.165516], [6.13742, 1.259913, 16.165516], [1.215066, 1.22978, 16.165516], [8.61051, 1.243269, 16.227133], [7.38071, -2.446131, 0.010575], [7.368825, 0.003515, 0.010575], [7.370756, 2.484954, 0.010575], [2.471463, 2.461185, 0.010575], [2.473394, 4.942624, 0.010575], [1.215066, 1.22978, 1.765991], [8.61051, 1.243269, 1.704374], [8.627154, 3.716359, 1.765991], [3.704799, 3.686226, 1.765991], [6.13742, 1.259913, 1.765991], [2.401467, 2.464454, 3.441123], [2.470125, 4.872627, 3.441123], [7.38071, -2.446131, 3.661299], [7.372094, 0.073512, 3.441123], [7.440753, 2.481685, 3.441123], [2.750388, 5.713415, 12.396301], [7.091832, -0.767276, 12.396301], [6.599965, 2.761948, 12.396301], [8.61051, 1.243269, 12.616478], [3.242254, 2.184191, 12.396301], [6.909568, 1.00253, 10.72117], [1.472448, 2.001927, 10.72117], [8.369771, 2.944212, 10.72117], [2.932652, 3.943609, 10.72117], [7.38071, -2.446131, 10.659552], [8.61051, 1.243269, 8.965753], [3.184296, 2.223574, 8.965753], [2.711005, 5.655456, 8.965753], [7.131214, -0.709317, 8.965753], [6.657924, 2.722565, 8.965753], [2.932652, 3.943609, 7.210337], [4.92111, 2.47307, 7.271954], [6.909568, 1.00253, 7.210337], [1.472448, 2.001927, 7.210337], [8.369771, 2.944212, 7.210337], [7.091832, -0.767276, 5.535205], [6.599965, 2.761948, 5.535205], [8.61051, 1.243269, 5.315029], [3.242254, 2.184191, 5.535205], [2.750388, 5.713415, 5.535205], [2.521552, 0.022085, 14.490384], [7.320667, 4.924054, 14.490384], [4.929725, -0.046574, 14.490384], [7.38071, -2.446131, 14.270208], [4.912494, 4.992713, 14.490384], [3.707953, 1.256759, 16.165516], [6.164399, -1.232974, 16.165516], [3.67782, 6.179113, 16.165516], [6.134266, 3.68938, 16.165516], [3.69131, -1.216331, 16.227133], [4.92111, 2.47307, 0.010575], [4.909225, 4.922716, 0.010575], [2.451556, 0.025354, 0.010575], [7.390664, 4.920785, 0.010575], [4.932995, 0.023423, 0.010575], [6.134266, 3.68938, 1.765991], [3.69131, -1.216331, 1.704374], [3.707953, 1.256759, 1.765991], [6.164399, -1.232974, 1.765991], [3.67782, 6.179113, 1.765991], [7.320667, 4.924054, 3.441123], [4.929725, -0.046574, 3.441123], [4.92111, 2.47307, 3.661299], [4.912494, 4.992713, 3.441123], [2.521552, 0.022085, 3.441123], [5.209988, 0.794214, 12.396301], [4.632232, 4.151925, 12.396301], [1.680764, 0.302347, 12.396301], [3.69131, -1.216331, 12.616478], [8.161455, 4.643792, 12.396301], [4.449968, 5.921731, 10.72117], [6.391649, 4.461528, 10.72117], [3.450571, 0.484611, 10.72117], [5.392252, -0.975592, 10.72117], [4.92111, 2.47307, 10.659552], [3.69131, -1.216331, 8.965753], [8.103496, 4.683174, 8.965753], [5.170605, 0.736255, 8.965753], [4.671614, 4.209884, 8.965753], [1.738723, 0.262965, 8.965753], [5.392252, -0.975592, 7.210337], [7.38071, -2.446131, 7.271954], [4.449968, 5.921731, 7.210337], [6.391649, 4.461528, 7.210337], [3.450571, 0.484611, 7.210337], [4.632232, 4.151925, 5.535205], [1.680764, 0.302347, 5.535205], [3.69131, -1.216331, 5.315029], [8.161455, 4.643792, 5.535205], [5.209988, 0.794214, 5.535205]]}, "relaxed_by_dft_angstrom": {"symbols": ["Ni", "Ni", "Ni", "Ni", "Ni", "Ni", "Ni", "Ni", "Ni", "Ni", "Ni", "Ni", "Ni", "Ni", "Ni", "Ni", "Ni", "Ni", "Ni", "Ni", "Ni", "Ni", "Ni", "Ni", "Ni", "Ni", "Ni", "Ni", "Ni", "Ni", "Ni", "Ni", "Ni", "Ni", "Ni", "Ni", "Ni", "Ni", "Ni", "Ni", "Ni", "Ni", "Ni", "Ni", "Ni", "Ni", "Ni", "Ni", "Ni", "Ni", "Ni", "Ni", "Ni", "Ni", "Ni", "Ni", "Ni", "Ni", "Ni", "Ni", "Ni", "Ni", "Ni", "Ni", "Ni", "Ni", "Ni", "Ni", "Ni", "Ni", "Ni", "Ni", "Ni", "Ni", "Ni", "Ni", "Ni", "Ni", "Ni", "Ni", "Ni", "Ni", "Ni", "Ni", "Ni", "Ni", "Ni", "Ni", "Ni", "Ni", "Ni", "Ni", "Ni", "Ni", "Ni", "Ni", "Ni", "Ni", "Ni", "Ni"], "cell": [[7.378801, -2.4596, 0.0], [2.4596, 7.378801, 0.0], [0.0, 0.0, 17.910358]], "positions": [[7.438631, 2.476388, 14.48722], [2.403589, 2.469751, 14.48722], [2.464828, 4.874749, 14.48722], [4.92111, 2.47307, 14.270593], [7.377391, 0.07139, 14.48722], [8.626785, 3.713868, 16.164908], [3.702307, 3.686595, 16.164908], [6.139912, 1.259544, 16.164908], [1.215434, 1.232271, 16.164908], [8.61051, 1.24327, 16.226609], [7.38071, -2.446131, 0.010574], [7.368129, 0.004478, 0.010574], [7.371718, 2.485651, 0.010574], [2.470501, 2.460488, 0.010574], [2.474091, 4.941661, 0.010574], [1.215434, 1.232271, 1.766598], [8.61051, 1.24327, 1.704898], [8.626785, 3.713868, 1.766598], [3.702307, 3.686595, 1.766598], [6.139912, 1.259544, 1.766598], [2.403589, 2.469751, 3.444287], [2.464828, 4.874749, 3.444287], [7.38071, -2.446131, 3.660914], [7.377391, 0.07139, 3.444287], [7.438631, 2.476388, 3.444287], [2.744877, 5.714895, 12.399466], [7.097343, -0.768756, 12.399466], [6.598485, 2.756437, 12.399466], [8.61051, 1.24327, 12.616093], [3.243735, 2.189702, 12.399466], [6.907353, 1.003731, 10.721777], [1.471248, 1.999712, 10.721777], [8.370971, 2.946427, 10.721777], [2.934866, 3.942408, 10.721777], [7.38071, -2.446131, 10.660077], [8.61051, 1.24327, 8.965753], [3.184647, 2.222439, 8.965753], [2.71214, 5.655807, 8.965753], [7.13008, -0.709668, 8.965753], [6.657572, 2.7237, 8.965753], [2.934866, 3.942408, 7.209729], [4.92111, 2.47307, 7.27143], [6.907353, 1.003731, 7.209729], [1.471248, 1.999712, 7.209729], [8.370971, 2.946427, 7.209729], [7.097343, -0.768756, 5.532041], [6.598485, 2.756437, 5.532041], [8.61051, 1.24327, 5.315414], [3.243735, 2.189702, 5.532041], [2.744877, 5.714895, 5.532041], [2.51943, 0.016788, 14.48722], [7.322789, 4.929351, 14.48722], [4.924429, -0.044452, 14.48722], [7.38071, -2.446131, 14.270593], [4.917791, 4.990591, 14.48722], [3.707585, 1.254267, 16.164908], [6.161908, -1.232606, 16.164908], [3.680312, 6.178745, 16.164908], [6.134635, 3.691872, 16.164908], [3.69131, -1.216331, 16.226609], [4.92111, 2.47307, 0.010574], [4.908528, 4.923678, 0.010574], [2.452518, 0.026051, 0.010574], [7.389702, 4.920088, 0.010574], [4.933691, 0.022461, 0.010574], [6.134635, 3.691872, 1.766598], [3.69131, -1.216331, 1.704898], [3.707585, 1.254267, 1.766598], [6.161908, -1.232606, 1.766598], [3.680312, 6.178745, 1.766598], [7.322789, 4.929351, 3.444287], [4.924429, -0.044452, 3.444287], [4.92111, 2.47307, 3.660914], [4.917791, 4.990591, 3.444287], [2.51943, 0.016788, 3.444287], [5.204477, 0.795695, 12.399466], [4.637742, 4.150444, 12.399466], [1.679284, 0.296837, 12.399466], [3.69131, -1.216331, 12.616093], [8.162935, 4.649302, 12.399466], [4.447753, 5.922931, 10.721777], [6.390448, 4.459313, 10.721777], [3.451771, 0.486826, 10.721777], [5.394467, -0.976792, 10.721777], [4.92111, 2.47307, 10.660077], [3.69131, -1.216331, 8.965753], [8.103848, 4.68204, 8.965753], [5.17174, 0.736607, 8.965753], [4.670479, 4.209532, 8.965753], [1.738372, 0.264099, 8.965753], [5.394467, -0.976792, 7.209729], [7.38071, -2.446131, 7.27143], [4.447753, 5.922931, 7.209729], [6.390448, 4.459313, 7.209729], [3.451771, 0.486826, 7.209729], [4.637742, 4.150444, 5.532041], [1.679284, 0.296837, 5.532041], [3.69131, -1.216331, 5.315414], [8.162935, 4.649302, 5.532041], [5.204477, 0.795695, 5.532041]]}}, {"cell": "Σ5(100) twist boundary with one Sb", "site": "in place of one Ni, 0.0 Å from site 2, 12 neighbours at 2.59–2.63 Å and the next at 3.44", "energy_from_the_grain_eV": -0.824, "dft_version": "0.2.0", "k_mesh": [4, 4, 2], "energy_eV": -585173.4945442245, "stress_GPa": [[0.4304, -0.0, -0.0], [-0.0, 0.4304, 0.0], [-0.0, 0.0, -1.2653]], "total_site_moment_bohr_magnetons": 78.48, "start_made_by": "relaxation in the learned potential PET-OMat", "start_angstrom": {"symbols": ["Ni", "Ni", "Ni", "Sb", "Ni", "Ni", "Ni", "Ni", "Ni", "Ni", "Ni", "Ni", "Ni", "Ni", "Ni", "Ni", "Ni", "Ni", "Ni", "Ni", "Ni", "Ni", "Ni", "Ni", "Ni", "Ni", "Ni", "Ni", "Ni", "Ni", "Ni", "Ni", "Ni", "Ni", "Ni", "Ni", "Ni", "Ni", "Ni", "Ni", "Ni", "Ni", "Ni", "Ni", "Ni", "Ni", "Ni", "Ni", "Ni", "Ni", "Ni", "Ni", "Ni", "Ni", "Ni", "Ni", "Ni", "Ni", "Ni", "Ni", "Ni", "Ni", "Ni", "Ni", "Ni", "Ni", "Ni", "Ni", "Ni", "Ni", "Ni", "Ni", "Ni", "Ni", "Ni", "Ni", "Ni", "Ni", "Ni", "Ni", "Ni", "Ni", "Ni", "Ni", "Ni", "Ni", "Ni", "Ni", "Ni", "Ni", "Ni", "Ni", "Ni", "Ni", "Ni", "Ni", "Ni", "Ni", "Ni", "Ni"], "cell": [[7.378801, -2.4596, 0.0], [2.4596, 7.378801, 0.0], [0.0, 0.0, 17.910358]], "positions": [[7.509626, 2.47348, 14.486104], [2.334028, 2.479596, 14.486104], [2.487761, 4.893708, 14.498598], [4.921827, 2.476538, 14.262875], [7.355892, 0.059368, 14.498598], [8.641038, 3.713797, 16.193888], [3.683333, 3.720378, 16.218954], [6.160321, 1.232698, 16.218954], [1.202615, 1.239279, 16.193888], [8.611227, 1.246738, 16.253387], [7.381427, -2.442662, 0.040784], [7.373514, -0.000772, 0.043915], [7.377679, 2.487594, 0.039788], [2.465975, 2.465482, 0.039788], [2.470141, 4.953848, 0.043915], [1.215718, 1.234889, 1.791048], [8.611227, 1.246738, 1.726413], [8.627935, 3.718187, 1.791048], [3.70322, 3.689461, 1.783667], [6.140434, 1.263615, 1.783667], [2.40497, 2.472424, 3.456922], [2.466052, 4.875389, 3.456751], [7.381427, -2.442662, 3.676008], [7.3776, 0.077688, 3.456751], [7.438684, 2.480652, 3.456922], [2.738184, 5.717604, 12.393897], [7.10547, -0.764528, 12.393897], [6.639135, 2.748601, 12.34772], [8.611227, 1.246738, 12.6028], [3.204519, 2.204476, 12.34772], [6.914502, 0.999584, 10.698321], [1.458537, 1.996589, 10.697677], [8.385117, 2.956487, 10.697677], [2.92915, 3.953492, 10.698321], [7.381427, -2.442662, 10.650835], [8.611227, 1.246738, 8.95255], [3.183476, 2.225075, 8.958202], [2.712916, 5.662421, 8.95006], [7.130738, -0.709345, 8.95006], [6.660177, 2.728001, 8.958202], [2.935837, 3.945337, 7.206798], [4.921827, 2.476538, 7.271843], [6.907815, 1.007739, 7.206798], [1.472508, 2.004385, 7.205346], [8.371146, 2.948691, 7.205346], [7.096322, -0.764942, 5.535501], [6.597426, 2.759895, 5.536756], [8.611227, 1.246738, 5.320695], [3.246228, 2.193181, 5.536756], [2.747332, 5.718019, 5.535501], [2.504657, 0.042472, 14.498598], [7.338997, 4.910604, 14.498598], [4.91877, -0.111261, 14.486104], [7.381427, -2.442662, 14.278448], [4.924885, 5.064337, 14.486104], [3.677988, 1.238044, 16.218954], [6.159085, -1.242674, 16.193888], [3.684569, 6.19575, 16.193888], [6.165667, 3.715032, 16.218954], [3.692027, -1.212862, 16.253387], [4.921827, 2.476538, 0.03441], [4.910771, 4.93239, 0.039788], [2.444515, 0.024852, 0.043915], [7.399138, 4.928224, 0.043915], [4.932881, 0.020686, 0.039788], [6.13475, 3.695145, 1.783667], [3.692027, -1.212862, 1.726413], [3.708905, 1.257931, 1.783667], [6.163475, -1.229571, 1.791048], [3.680179, 6.182647, 1.791048], [7.320677, 4.932312, 3.456751], [4.925942, -0.040319, 3.456922], [4.921827, 2.476538, 3.671316], [4.917713, 4.993395, 3.456922], [2.522976, 0.020764, 3.456751], [5.193889, 0.759231, 12.34772], [4.649764, 4.193846, 12.34772], [1.68076, 0.292896, 12.393897], [3.692027, -1.212862, 12.6028], [8.162893, 4.66018, 12.393897], [4.441879, 5.939828, 10.697677], [6.398781, 4.469214, 10.698321], [3.444872, 0.483863, 10.698321], [5.401776, -0.986752, 10.697677], [4.921827, 2.476538, 10.637423], [3.692027, -1.212862, 8.95255], [8.107711, 4.68545, 8.95006], [5.17329, 0.738188, 8.958202], [4.670363, 4.214888, 8.958202], [1.735944, 0.267626, 8.95006], [5.39398, -0.972781, 7.205346], [7.381427, -2.442662, 7.262468], [4.449675, 5.925857, 7.205346], [6.390626, 4.462527, 7.206798], [3.453027, 0.49055, 7.206798], [4.63847, 4.152137, 5.536756], [1.680345, 0.302044, 5.535501], [3.692027, -1.212862, 5.320695], [8.163307, 4.651032, 5.535501], [5.205184, 0.80094, 5.536756]]}, "relaxed_by_dft_angstrom": {"symbols": ["Ni", "Ni", "Ni", "Sb", "Ni", "Ni", "Ni", "Ni", "Ni", "Ni", "Ni", "Ni", "Ni", "Ni", "Ni", "Ni", "Ni", "Ni", "Ni", "Ni", "Ni", "Ni", "Ni", "Ni", "Ni", "Ni", "Ni", "Ni", "Ni", "Ni", "Ni", "Ni", "Ni", "Ni", "Ni", "Ni", "Ni", "Ni", "Ni", "Ni", "Ni", "Ni", "Ni", "Ni", "Ni", "Ni", "Ni", "Ni", "Ni", "Ni", "Ni", "Ni", "Ni", "Ni", "Ni", "Ni", "Ni", "Ni", "Ni", "Ni", "Ni", "Ni", "Ni", "Ni", "Ni", "Ni", "Ni", "Ni", "Ni", "Ni", "Ni", "Ni", "Ni", "Ni", "Ni", "Ni", "Ni", "Ni", "Ni", "Ni", "Ni", "Ni", "Ni", "Ni", "Ni", "Ni", "Ni", "Ni", "Ni", "Ni", "Ni", "Ni", "Ni", "Ni", "Ni", "Ni", "Ni", "Ni", "Ni", "Ni"], "cell": [[7.378801, -2.4596, 0.0], [2.4596, 7.378801, 0.0], [0.0, 0.0, 17.910358]], "positions": [[7.516803, 2.47974, 14.47996], [2.32685, 2.473337, 14.47996], [2.489458, 4.892039, 14.503258], [4.921827, 2.476538, 14.262232], [7.354195, 0.061037, 14.503258], [8.641433, 3.711371, 16.197829], [3.678651, 3.720265, 16.224169], [6.165002, 1.232811, 16.224169], [1.20222, 1.241705, 16.197829], [8.611227, 1.246738, 16.253968], [7.381427, -2.442662, 0.044015], [7.373558, -0.000764, 0.046047], [7.377149, 2.487471, 0.042108], [2.466504, 2.465606, 0.042108], [2.470096, 4.95384, 0.046047], [1.215869, 1.234885, 1.79196], [8.611227, 1.246738, 1.726555], [8.627784, 3.718191, 1.79196], [3.703337, 3.688669, 1.785447], [6.140316, 1.264407, 1.785447], [2.40463, 2.472459, 3.45749], [2.466464, 4.875564, 3.456746], [7.381427, -2.442662, 3.678483], [7.37719, 0.077513, 3.456746], [7.439024, 2.480618, 3.45749], [2.741119, 5.715827, 12.397996], [7.102535, -0.762751, 12.397996], [6.636013, 2.748194, 12.337134], [8.611227, 1.246738, 12.601355], [3.207641, 2.204882, 12.337134], [6.915708, 0.996732, 10.694103], [1.45847, 1.996115, 10.698982], [8.385183, 2.956961, 10.698982], [2.927946, 3.956344, 10.694103], [7.381427, -2.442662, 10.651923], [8.611227, 1.246738, 8.951341], [3.182029, 2.22479, 8.955371], [2.711112, 5.662426, 8.95042], [7.132541, -0.70935, 8.95042], [6.661625, 2.728286, 8.955371], [2.934888, 3.946342, 7.205843], [4.921827, 2.476538, 7.270781], [6.908766, 1.006734, 7.205843], [1.472423, 2.003904, 7.204794], [8.37123, 2.949172, 7.204794], [7.096956, -0.764832, 5.535141], [6.597497, 2.76131, 5.537062], [8.611227, 1.246738, 5.3208], [3.246156, 2.191766, 5.537062], [2.746698, 5.717908, 5.535141], [2.506326, 0.04417, 14.503258], [7.337328, 4.908907, 14.503258], [4.925028, -0.118438, 14.47996], [7.381427, -2.442662, 14.279528], [4.918625, 5.071514, 14.47996], [3.6781, 1.233363, 16.224169], [6.15666, -1.243068, 16.197829], [3.686994, 6.196145, 16.197829], [6.165553, 3.719714, 16.224169], [3.692027, -1.212862, 16.253968], [4.921827, 2.476538, 0.035073], [4.910894, 4.931861, 0.042108], [2.444525, 0.024807, 0.046047], [7.399129, 4.928269, 0.046047], [4.932759, 0.021216, 0.042108], [6.133958, 3.695028, 1.785447], [3.692027, -1.212862, 1.726555], [3.709696, 1.258049, 1.785447], [6.16348, -1.229419, 1.79196], [3.680174, 6.182496, 1.79196], [7.320852, 4.931901, 3.456746], [4.925906, -0.040659, 3.45749], [4.921827, 2.476538, 3.672934], [4.917747, 4.993735, 3.45749], [2.522801, 0.021175, 3.456746], [5.193483, 0.762352, 12.337134], [4.650171, 4.190724, 12.337134], [1.682538, 0.29583, 12.397996], [3.692027, -1.212862, 12.601355], [8.161116, 4.657246, 12.397996], [4.441403, 5.939895, 10.698982], [6.401633, 4.470419, 10.694103], [3.442021, 0.482657, 10.694103], [5.40225, -0.986818, 10.698982], [4.921827, 2.476538, 10.624598], [3.692027, -1.212862, 8.951341], [8.107715, 4.687252, 8.95042], [5.173574, 0.73674, 8.955371], [4.670079, 4.216336, 8.955371], [1.735938, 0.265824, 8.95042], [5.394461, -0.972865, 7.204794], [7.381427, -2.442662, 7.262711], [4.449193, 5.925942, 7.204794], [6.391631, 4.463477, 7.205843], [3.452023, 0.489599, 7.205843], [4.637055, 4.152208, 5.537062], [1.680457, 0.301409, 5.535141], [3.692027, -1.212862, 5.3208], [8.163197, 4.651667, 5.535141], [5.206599, 0.800868, 5.537062]]}}, {"cell": "Σ5(100) twist boundary with one Sb", "site": "in place of one Ni, 0.1 Å from site 1, with like sites only 2.27 Å apart, 10 neighbours at 2.37–2.65 Å and the next at 3.01", "energy_from_the_grain_eV": -0.708, "dft_version": "0.2.0", "k_mesh": [4, 4, 2], "energy_eV": -585173.3760957067, "stress_GPa": [[0.4148, 0.0249, -0.2099], [0.0249, 0.2651, -0.3497], [-0.2099, -0.3497, -1.3414]], "total_site_moment_bohr_magnetons": 78.42, "start_made_by": "relaxation in the learned potential PET-OMat", "start_angstrom": {"symbols": ["Ni", "Ni", "Ni", "Ni", "Ni", "Ni", "Ni", "Ni", "Ni", "Ni", "Ni", "Ni", "Ni", "Ni", "Ni", "Ni", "Ni", "Ni", "Ni", "Ni", "Ni", "Ni", "Ni", "Ni", "Ni", "Ni", "Sb", "Ni", "Ni", "Ni", "Ni", "Ni", "Ni", "Ni", "Ni", "Ni", "Ni", "Ni", "Ni", "Ni", "Ni", "Ni", "Ni", "Ni", "Ni", "Ni", "Ni", "Ni", "Ni", "Ni", "Ni", "Ni", "Ni", "Ni", "Ni", "Ni", "Ni", "Ni", "Ni", "Ni", "Ni", "Ni", "Ni", "Ni", "Ni", "Ni", "Ni", "Ni", "Ni", "Ni", "Ni", "Ni", "Ni", "Ni", "Ni", "Ni", "Ni", "Ni", "Ni", "Ni", "Ni", "Ni", "Ni", "Ni", "Ni", "Ni", "Ni", "Ni", "Ni", "Ni", "Ni", "Ni", "Ni", "Ni", "Ni", "Ni", "Ni", "Ni", "Ni", "Ni"], "cell": [[7.378801, -2.4596, 0.0], [2.4596, 7.378801, 0.0], [0.0, 0.0, 17.910358]], "positions": [[7.468807, 2.592829, 14.469584], [2.459123, 2.540635, 14.532879], [2.489889, 4.918835, 14.515663], [4.937912, 2.508433, 14.291838], [7.440411, 0.175378, 14.610352], [8.65646, 3.774223, 16.200177], [3.74258, 3.750528, 16.193975], [6.167181, 1.3517, 16.202801], [1.268151, 1.280511, 16.196246], [8.656323, 1.332329, 16.270648], [7.419924, -2.386429, 0.030436], [7.40461, 0.068893, 0.022681], [7.400047, 2.553399, 0.035029], [2.502419, 2.521505, 0.032604], [2.513943, 5.00739, 0.040534], [1.246288, 1.289794, 1.783252], [8.633853, 1.304725, 1.71617], [8.657791, 3.772569, 1.775903], [3.737033, 3.74449, 1.777452], [6.174819, 1.317623, 1.78239], [2.435322, 2.540178, 3.432451], [2.493272, 4.923815, 3.4384], [7.399764, -2.417532, 3.660293], [7.404123, 0.118641, 3.456824], [7.474915, 2.54503, 3.469963], [2.764723, 5.666362, 12.388437], [7.038286, -0.810128, 12.498777], [6.5231, 2.644083, 12.384276], [8.631134, 1.30508, 12.63608], [3.168899, 2.174516, 12.406118], [6.849469, 0.976547, 10.669163], [1.460239, 1.959801, 10.687287], [8.341199, 2.879757, 10.691693], [2.912048, 3.904499, 10.702744], [7.353353, -2.540424, 10.627226], [8.578011, 1.187512, 8.944618], [3.154785, 2.178905, 8.931475], [2.685953, 5.592143, 8.936859], [7.094965, -0.767481, 8.951794], [6.617408, 2.680865, 8.938089], [2.905338, 3.889948, 7.189194], [4.884972, 2.426959, 7.252942], [6.879318, 0.950581, 7.204334], [1.437612, 1.949921, 7.191715], [8.339845, 2.895611, 7.202446], [7.062792, -0.806815, 5.511001], [6.567898, 2.694173, 5.53908], [8.599729, 1.218721, 5.31451], [3.211415, 2.125197, 5.512378], [2.713251, 5.67701, 5.543355], [2.577321, 0.086979, 14.484575], [7.35539, 5.029734, 14.539155], [4.96319, 0.032989, 14.537361], [7.435762, -2.478153, 14.348377], [4.937132, 5.041868, 14.481405], [3.73936, 1.318244, 16.199867], [6.197086, -1.170579, 16.210526], [3.725573, 6.22605, 16.191317], [6.163951, 3.76318, 16.180725], [3.713709, -1.148132, 16.249206], [4.955227, 2.542344, 0.035365], [4.944986, 4.985797, 0.034711], [2.48503, 0.083256, 0.036468], [7.41656, 4.982037, 0.030057], [4.966307, 0.086328, 0.029782], [6.165664, 3.748728, 1.788159], [3.717527, -1.154546, 1.720106], [3.739215, 1.311322, 1.775052], [6.197269, -1.174594, 1.769477], [3.716019, 6.239702, 1.788898], [7.357088, 4.998962, 3.433136], [4.956869, 0.00281, 3.437563], [4.939497, 2.497841, 3.661442], [4.945101, 5.040472, 3.459171], [2.558525, 0.088997, 3.472375], [5.048201, 0.780627, 12.378523], [4.619689, 4.101816, 12.409257], [1.736141, 0.176904, 12.370969], [3.695537, -1.292508, 12.615452], [8.102859, 4.445258, 12.46256], [4.443108, 5.851485, 10.688917], [6.364058, 4.373106, 10.715556], [3.40893, 0.444674, 10.675536], [5.320368, -1.056671, 10.689208], [4.860036, 2.42943, 10.633986], [3.653814, -1.280289, 8.937674], [8.069187, 4.62409, 8.948094], [5.133174, 0.683466, 8.941556], [4.642598, 4.155026, 8.940195], [1.702549, 0.212583, 8.943459], [5.366698, -1.029615, 7.19677], [7.341679, -2.491706, 7.26083], [4.419998, 5.871459, 7.196031], [6.361367, 4.410804, 7.185412], [3.419349, 0.435485, 7.201993], [4.60428, 4.110663, 5.507913], [1.64426, 0.238021, 5.538205], [3.682806, -1.239124, 5.315958], [8.133921, 4.58688, 5.511763], [5.174006, 0.755479, 5.543516]]}, "relaxed_by_dft_angstrom": {"symbols": ["Ni", "Ni", "Ni", "Ni", "Ni", "Ni", "Ni", "Ni", "Ni", "Ni", "Ni", "Ni", "Ni", "Ni", "Ni", "Ni", "Ni", "Ni", "Ni", "Ni", "Ni", "Ni", "Ni", "Ni", "Ni", "Ni", "Sb", "Ni", "Ni", "Ni", "Ni", "Ni", "Ni", "Ni", "Ni", "Ni", "Ni", "Ni", "Ni", "Ni", "Ni", "Ni", "Ni", "Ni", "Ni", "Ni", "Ni", "Ni", "Ni", "Ni", "Ni", "Ni", "Ni", "Ni", "Ni", "Ni", "Ni", "Ni", "Ni", "Ni", "Ni", "Ni", "Ni", "Ni", "Ni", "Ni", "Ni", "Ni", "Ni", "Ni", "Ni", "Ni", "Ni", "Ni", "Ni", "Ni", "Ni", "Ni", "Ni", "Ni", "Ni", "Ni", "Ni", "Ni", "Ni", "Ni", "Ni", "Ni", "Ni", "Ni", "Ni", "Ni", "Ni", "Ni", "Ni", "Ni", "Ni", "Ni", "Ni", "Ni"], "cell": [[7.378801, -2.4596, 0.0], [2.4596, 7.378801, 0.0], [0.0, 0.0, 17.910358]], "positions": [[7.47356, 2.600626, 14.466134], [2.462099, 2.553208, 14.538204], [2.493979, 4.930372, 14.519683], [4.940445, 2.517152, 14.290271], [7.445808, 0.170263, 14.621664], [8.661756, 3.779072, 16.201574], [3.746602, 3.758343, 16.196175], [6.170352, 1.359349, 16.203529], [1.278098, 1.285132, 16.203436], [8.658395, 1.339844, 16.270296], [7.424241, -2.38062, 0.032472], [7.409932, 0.075697, 0.025049], [7.40257, 2.557239, 0.035064], [2.506477, 2.526482, 0.033418], [2.517096, 5.01382, 0.039945], [1.250913, 1.295418, 1.784161], [8.637899, 1.31421, 1.716246], [8.662134, 3.778709, 1.776536], [3.741402, 3.750284, 1.77516], [6.178328, 1.323483, 1.784377], [2.440023, 2.550931, 3.430853], [2.500091, 4.929745, 3.436786], [7.403124, -2.413971, 3.65944], [7.408997, 0.124374, 3.457489], [7.480425, 2.556356, 3.473636], [2.759384, 5.656395, 12.382709], [7.023768, -0.809705, 12.500049], [6.518963, 2.636774, 12.38188], [8.630783, 1.296896, 12.637315], [3.161829, 2.156551, 12.413161], [6.847351, 0.974859, 10.658093], [1.459871, 1.954004, 10.686582], [8.337471, 2.872897, 10.685057], [2.909017, 3.898814, 10.703347], [7.345354, -2.549159, 10.625835], [8.575548, 1.179643, 8.941484], [3.151646, 2.174353, 8.929902], [2.682669, 5.586122, 8.935865], [7.094359, -0.772656, 8.949861], [6.614049, 2.675557, 8.935986], [2.900534, 3.884399, 7.186742], [4.878623, 2.420474, 7.252112], [6.87832, 0.944594, 7.203611], [1.435784, 1.941684, 7.190077], [8.336774, 2.889804, 7.204133], [7.05862, -0.812705, 5.505517], [6.563476, 2.68403, 5.540936], [8.596995, 1.212938, 5.315257], [3.206888, 2.11323, 5.509012], [2.70705, 5.67033, 5.546468], [2.590243, 0.105039, 14.481718], [7.35848, 5.036803, 14.542808], [4.97767, 0.040595, 14.543907], [7.435785, -2.470564, 14.35218], [4.939175, 5.054405, 14.4764], [3.746559, 1.326092, 16.201727], [6.19966, -1.166908, 16.221025], [3.72921, 6.234308, 16.189079], [6.167654, 3.769972, 16.179782], [3.716335, -1.137298, 16.250232], [4.95952, 2.551482, 0.036072], [4.949119, 4.99319, 0.034405], [2.488742, 0.087107, 0.039604], [7.418863, 4.98498, 0.030411], [4.970652, 0.092834, 0.031709], [6.170654, 3.754481, 1.789548], [3.720231, -1.146509, 1.720764], [3.744191, 1.318356, 1.775193], [6.201253, -1.169821, 1.767879], [3.719789, 6.244539, 1.79164], [7.361646, 5.010079, 3.432071], [4.963237, 0.009555, 3.43501], [4.942922, 2.502618, 3.660303], [4.950165, 5.046503, 3.461421], [2.565244, 0.100806, 3.477021], [5.042724, 0.779898, 12.376222], [4.611743, 4.094001, 12.410993], [1.730694, 0.157954, 12.371889], [3.694054, -1.295188, 12.612343], [8.092261, 4.425653, 12.467867], [4.437859, 5.846058, 10.68451], [6.360382, 4.366035, 10.712815], [3.402265, 0.437457, 10.673687], [5.312131, -1.062381, 10.684148], [4.852471, 2.420043, 10.630902], [3.647029, -1.286928, 8.936528], [8.065456, 4.620922, 8.946179], [5.128438, 0.677049, 8.938746], [4.639437, 4.14839, 8.938554], [1.698802, 0.206757, 8.942178], [5.363581, -1.034248, 7.195239], [7.334953, -2.496993, 7.260492], [4.416034, 5.865444, 7.196149], [6.358641, 4.403635, 7.184681], [3.416599, 0.427948, 7.202361], [4.598818, 4.105076, 5.50355], [1.638748, 0.226499, 5.539146], [3.679646, -1.244543, 5.318065], [8.127775, 4.576826, 5.509858], [5.171256, 0.748173, 5.546145]]}}, {"cell": "Σ5(100) twist boundary with one Sb", "site": "in place of one Ni, 0.1 Å from site 3, with like sites only 2.43 Å apart, 12 neighbours at 2.49–2.60 Å and the next at 3.41", "energy_from_the_grain_eV": -0.172, "dft_version": "0.2.0", "k_mesh": [4, 4, 2], "energy_eV": -585172.8409597636, "stress_GPa": [[0.1702, -0.0134, 0.1828], [-0.0134, 0.2386, 0.2518], [0.1828, 0.2518, -1.3268]], "total_site_moment_bohr_magnetons": 78.41, "start_made_by": "relaxation in the learned potential PET-OMat", "start_angstrom": {"symbols": ["Ni", "Ni", "Ni", "Ni", "Ni", "Ni", "Ni", "Ni", "Ni", "Ni", "Ni", "Ni", "Ni", "Ni", "Ni", "Ni", "Ni", "Ni", "Ni", "Ni", "Ni", "Ni", "Ni", "Ni", "Ni", "Ni", "Ni", "Ni", "Ni", "Ni", "Ni", "Ni", "Ni", "Ni", "Ni", "Ni", "Ni", "Ni", "Ni", "Ni", "Ni", "Ni", "Ni", "Ni", "Ni", "Ni", "Ni", "Ni", "Ni", "Ni", "Ni", "Ni", "Ni", "Ni", "Ni", "Ni", "Ni", "Ni", "Ni", "Ni", "Ni", "Ni", "Ni", "Ni", "Ni", "Ni", "Ni", "Ni", "Ni", "Ni", "Ni", "Ni", "Ni", "Ni", "Ni", "Ni", "Ni", "Ni", "Ni", "Ni", "Ni", "Ni", "Sb", "Ni", "Ni", "Ni", "Ni", "Ni", "Ni", "Ni", "Ni", "Ni", "Ni", "Ni", "Ni", "Ni", "Ni", "Ni", "Ni", "Ni"], "cell": [[7.378801, -2.4596, 0.0], [2.4596, 7.378801, 0.0], [0.0, 0.0, 17.910358]], "positions": [[7.387121, 2.408412, 14.526685], [2.334376, 2.40245, 14.509888], [2.422744, 4.827693, 14.498228], [4.888413, 2.47282, 14.321989], [7.316755, 0.028136, 14.512986], [8.586235, 3.664238, 16.181254], [3.655685, 3.645, 16.181894], [6.095066, 1.216678, 16.194924], [1.166298, 1.18578, 16.194468], [8.569726, 1.1933, 16.245783], [7.336521, -2.490641, 0.024027], [7.326078, -0.039519, 0.024861], [7.336087, 2.444035, 0.02486], [2.432496, 2.418371, 0.023047], [2.432621, 4.896852, 0.024727], [1.179458, 1.193971, 1.767396], [8.578963, 1.198227, 1.709304], [8.590278, 3.677151, 1.776187], [3.662608, 3.645452, 1.776941], [6.099209, 1.220916, 1.764394], [2.364471, 2.419202, 3.462256], [2.429008, 4.844444, 3.442046], [7.362148, -2.459111, 3.653112], [7.339225, 0.041913, 3.432533], [7.401638, 2.425614, 3.421427], [2.767717, 5.725143, 12.431653], [7.148907, -0.726279, 12.397191], [6.659221, 2.892404, 12.438165], [8.584501, 1.282644, 12.633274], [3.268438, 2.350635, 12.464489], [6.941081, 1.08559, 10.719137], [1.462392, 2.075645, 10.71997], [8.410596, 3.004265, 10.722322], [2.950629, 3.986203, 10.714691], [7.442226, -2.423255, 10.654859], [8.638771, 1.2992, 8.947708], [3.218697, 2.298123, 8.926246], [2.743977, 5.690405, 8.942258], [7.177492, -0.66415, 8.942513], [6.70638, 2.785669, 8.945756], [2.964075, 3.997123, 7.182906], [4.966644, 2.516846, 7.248732], [6.956233, 1.054833, 7.179434], [1.509021, 2.046924, 7.195894], [8.409124, 2.991599, 7.180605], [7.140633, -0.734259, 5.532865], [6.63367, 2.814254, 5.503608], [8.625047, 1.268838, 5.301991], [3.280238, 2.241903, 5.529994], [2.788436, 5.750406, 5.49596], [2.476957, -0.045232, 14.545014], [7.292887, 4.857534, 14.487689], [4.869165, -0.078507, 14.524107], [7.345736, -2.480341, 14.314919], [4.876494, 4.951585, 14.520279], [3.663593, 1.215396, 16.185409], [6.115646, -1.280422, 16.181555], [3.635316, 6.129374, 16.191675], [6.096897, 3.650664, 16.191531], [3.657948, -1.271811, 16.249036], [4.878056, 2.432299, 0.023975], [4.867583, 4.879795, 0.025273], [2.416359, -0.016667, 0.0216], [7.354283, 4.876568, 0.025636], [4.892742, -0.021303, 0.022921], [6.097424, 3.654376, 1.768119], [3.659599, -1.259033, 1.709609], [3.670206, 1.216615, 1.774555], [6.122197, -1.27266, 1.777511], [3.641303, 6.14074, 1.764581], [7.281436, 4.879211, 3.460597], [4.889073, -0.073678, 3.446321], [4.899531, 2.458341, 3.653044], [4.879122, 4.961236, 3.433427], [2.483593, -0.03284, 3.426876], [5.374748, 0.8938, 12.526423], [4.685128, 4.210774, 12.396233], [1.644011, 0.346402, 12.489788], [3.727109, -1.258756, 12.688061], [8.236862, 4.716891, 12.406509], [4.44402, 5.913136, 10.714008], [6.45646, 4.526951, 10.707667], [3.515689, 0.522667, 10.806093], [5.512225, -0.95115, 10.711732], [5.002189, 2.580103, 10.66628], [3.743758, -1.200143, 8.916812], [8.163196, 4.723473, 8.944303], [5.251312, 0.799759, 8.918776], [4.707803, 4.253552, 8.940758], [1.753171, 0.299839, 8.916402], [5.436381, -0.93212, 7.189832], [7.414021, -2.411938, 7.242422], [4.482949, 5.963155, 7.186317], [6.434072, 4.49488, 7.189107], [3.493586, 0.52999, 7.184387], [4.676446, 4.184104, 5.533054], [1.717181, 0.351369, 5.514617], [3.706436, -1.192243, 5.308722], [8.200959, 4.703697, 5.522386], [5.248441, 0.830313, 5.504364]]}, "relaxed_by_dft_angstrom": {"symbols": ["Ni", "Ni", "Ni", "Ni", "Ni", "Ni", "Ni", "Ni", "Ni", "Ni", "Ni", "Ni", "Ni", "Ni", "Ni", "Ni", "Ni", "Ni", "Ni", "Ni", "Ni", "Ni", "Ni", "Ni", "Ni", "Ni", "Ni", "Ni", "Ni", "Ni", "Ni", "Ni", "Ni", "Ni", "Ni", "Ni", "Ni", "Ni", "Ni", "Ni", "Ni", "Ni", "Ni", "Ni", "Ni", "Ni", "Ni", "Ni", "Ni", "Ni", "Ni", "Ni", "Ni", "Ni", "Ni", "Ni", "Ni", "Ni", "Ni", "Ni", "Ni", "Ni", "Ni", "Ni", "Ni", "Ni", "Ni", "Ni", "Ni", "Ni", "Ni", "Ni", "Ni", "Ni", "Ni", "Ni", "Ni", "Ni", "Ni", "Ni", "Ni", "Ni", "Sb", "Ni", "Ni", "Ni", "Ni", "Ni", "Ni", "Ni", "Ni", "Ni", "Ni", "Ni", "Ni", "Ni", "Ni", "Ni", "Ni", "Ni"], "cell": [[7.378801, -2.4596, 0.0], [2.4596, 7.378801, 0.0], [0.0, 0.0, 17.910358]], "positions": [[7.384992, 2.403677, 14.5268], [2.329013, 2.390174, 14.507058], [2.421805, 4.822697, 14.496573], [4.88692, 2.466702, 14.321959], [7.313279, 0.02693, 14.515295], [8.582737, 3.659866, 16.180844], [3.652954, 3.640414, 16.179789], [6.094231, 1.214955, 16.198043], [1.162418, 1.179826, 16.19456], [8.569066, 1.18717, 16.245665], [7.332541, -2.496633, 0.024484], [7.323515, -0.044, 0.025261], [7.333057, 2.441525, 0.025182], [2.42972, 2.414577, 0.023731], [2.429031, 4.891537, 0.025142], [1.174892, 1.188253, 1.768272], [8.575832, 1.190671, 1.709171], [8.586109, 3.671779, 1.777277], [3.658744, 3.64039, 1.778952], [6.094746, 1.216258, 1.762244], [2.357177, 2.409663, 3.466687], [2.424229, 4.839666, 3.443784], [7.359461, -2.464536, 3.651803], [7.331602, 0.035438, 3.430624], [7.397085, 2.415409, 3.419121], [2.771822, 5.732005, 12.433826], [7.153116, -0.719054, 12.395684], [6.664148, 2.892161, 12.436384], [8.595778, 1.286166, 12.632491], [3.274854, 2.369425, 12.466799], [6.946675, 1.087568, 10.723663], [1.462547, 2.082913, 10.717933], [8.411162, 3.010174, 10.721162], [2.954376, 3.993028, 10.709], [7.445011, -2.415801, 10.655489], [8.643386, 1.305452, 8.946578], [3.2192, 2.304694, 8.919891], [2.745113, 5.69767, 8.940197], [7.180186, -0.658427, 8.941358], [6.709342, 2.786447, 8.944277], [2.967994, 4.002316, 7.183132], [4.973414, 2.521623, 7.247921], [6.958484, 1.059493, 7.176714], [1.510702, 2.053708, 7.195728], [8.411064, 2.995978, 7.17975], [7.145029, -0.729048, 5.535483], [6.638566, 2.825131, 5.500761], [8.626962, 1.272104, 5.303184], [3.28764, 2.250318, 5.529796], [2.793251, 5.75285, 5.493903], [2.475123, -0.053756, 14.552618], [7.289168, 4.851301, 14.486745], [4.870293, -0.079374, 14.533622], [7.343872, -2.483949, 14.314137], [4.873062, 4.943609, 14.524122], [3.65876, 1.210668, 16.187494], [6.115641, -1.285299, 16.181425], [3.631851, 6.124334, 16.194493], [6.093604, 3.647056, 16.192307], [3.656371, -1.279408, 16.251153], [4.874229, 2.426576, 0.024146], [4.863775, 4.873449, 0.026585], [2.412679, -0.020168, 0.022016], [7.352976, 4.87283, 0.027533], [4.889594, -0.026572, 0.022444], [6.093513, 3.649208, 1.768653], [3.656258, -1.266809, 1.709292], [3.665256, 1.211226, 1.773747], [6.118603, -1.277124, 1.778949], [3.637061, 6.136029, 1.762441], [7.275989, 4.869006, 3.465773], [4.883046, -0.078954, 3.446535], [4.896719, 2.452866, 3.650733], [4.872932, 4.955199, 3.431143], [2.478657, -0.042054, 3.424203], [5.373945, 0.892014, 12.532761], [4.692096, 4.221902, 12.393365], [1.64545, 0.357052, 12.4983], [3.733572, -1.248073, 12.693755], [8.238121, 4.724888, 12.405413], [4.440454, 5.913843, 10.71394], [6.454981, 4.530503, 10.708349], [3.514357, 0.530119, 10.803124], [5.516852, -0.951153, 10.710285], [5.010804, 2.585705, 10.666717], [3.747273, -1.194785, 8.913117], [8.163086, 4.728681, 8.943399], [5.254334, 0.805679, 8.915381], [4.711929, 4.257418, 8.938735], [1.752693, 0.302166, 8.909924], [5.440708, -0.926652, 7.191977], [7.419339, -2.40757, 7.241352], [4.486149, 5.966428, 7.185664], [6.438036, 4.50049, 7.188793], [3.494644, 0.535308, 7.179202], [4.681915, 4.191222, 5.536779], [1.722644, 0.360674, 5.511988], [3.709546, -1.188862, 5.309611], [8.208406, 4.711009, 5.523947], [5.25333, 0.832641, 5.500137]]}}], "run_times": ["r²SCAN equation of state in the DFT code (1 atoms): 30 s on 16 vCPUs (AMD EPYC).", "vibrations with the learned potential PET-OMat (108 atoms): 71 s on 16 vCPUs (AMD EPYC).", "search for sites, and vibrations, with the learned potential PET-OMat, 4 runs (88 to 108 atoms): 132 to 324 s each on 16 vCPUs (AMD EPYC).", "r²SCAN relaxation, 4 runs (100 to 108 atoms): 260 to 1,465 s each on 16 vCPUs (AMD EPYC, Intel Xeon).", "search for the boundary's structure with the learned potential PET-OMat, 3 runs (88 to 100 atoms): 43 to 80 s each on 16 vCPUs (AMD EPYC, Intel Xeon).", "r²SCAN relaxation, 10 runs (88 to 100 atoms): 182 to 2,636 s each on 60 vCPUs (AMD EPYC, Intel Xeon)."]}